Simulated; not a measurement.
{"material": "Ta in Cu at 500 K", "family": "solutes at the grain boundaries of a chip's metals", "design": {"metal": "Cu", "solute": "Ta", "kelvin": 500}, "subject": "A solute's segregation to high-angle grain boundaries of a metal", "method": "The DFT code: r²SCAN with PAW at 420 eV and Gaussian smearing of 0.2 eV, extrapolated to none, with spin where the host is Ni, and a starting spin on solutes that may keep one. One solute lies in a cube of 108 atoms, or at one of three high-angle boundaries in a periodic bicrystal of 88 to 100. The learned potential PET-OMat (or PET-MAD, for O and F in Ni) picks up to four sites at each, and DFT relaxes them. The boundaries' widths, the harmonic vibrations and the thermal expansion come from such a potential. White and Coghlan's isotherm combines the sites. Each energy is corrected, from DFT's stress, for the strain that the cell would release if the grain could swell or the boundary widen. The boundary's stiffness is the potential's.", "check_against_measurements": {"summary": "Fourteen pairs, eleven in Cu or Ni and one each in Al, Pt and Nb, were compared with tracer diffusion, Auger spectra, microanalysis and boundary energies (among them Divinski and co-workers' on Ag, Bi, Ge and Ni in Cu), whose methods can differ by 0.3 eV, and by 0.9 for Fe in Cu. The change between two solutes, which was tested only in Cu and Ni, was 0.28 eV off, against 0.46 for predicting no change (in Cu alone, 0.27 against 0.34), with 17 of 18 large changes in the right direction, and our values were on average 0.2 eV too strong, and up to 0.5, or 0.7 for Co in Nb, a metal that isn't offered because one of our boundaries in it is unsound. The measured values were about 0.6 of ours, so the error grows with the strength, and none stronger than −1.1 eV was checked outside Fe. In Fe, which isn't offered, ten pairs did worse than predicting no change (0.55 against 0.35). Six more pairs, whose measurements are probably only bounds, came out 0.2 to 0.7 eV stronger than those, and nothing checks a solute in Ag, the deepest site or the added volume. The clean boundaries' energies, which the reports print, failed a check against hot metals (0.92 J/m² in Cu, against 0.63).", "properties": {"free energy of segregation to the boundaries": {"bar": "missed, with an error in a change of 0.28 eV on the fourteen pairs that we picked after seeing the measurements and before calculating, which is just at the bar and beats the 0.46 of predicting no change, and of 0.47 eV, with 12 of 18 large changes in the right direction, under the rules as first written, where predicting no change gives 0.39", "least_change_taken_as_resolved": "0.55 eV"}}, "failed": {"a clean boundary's energy": "an error in a change of 0.60 in the logarithm, against a bar of 0.30 and 0.50 for predicting no change"}}, "limits": "Three ordered boundaries stand for a polycrystal's. The sites fill independently, so solutes neither attract nor repel one another, beyond their own images 7 to 10 Å away. Whether the solute would dissolve or precipitate isn't tested. A site is set aside if the boundary rebuilds around it and stays so without the solute. In the small cell one grain can slide about 1 Å towards a solute. Such sites are kept, and their number is rough. A solute with no preference comes out near −0.05 eV, since the sites that are counted can make several monolayers. A solute with spin starts from one state in each cell, and no lower one is sought. In test cells of non-magnetic metals, of which only Cu's had a grain boundary, other starts lowered none by more than 0.13 eV, except Co in Au (0.7 eV).", "values": [{"property": "volume that one dissolved atom adds", "value": 7.861, "unit": "Å³"}, {"property": "free energy of segregation to the boundaries", "value": -0.606, "unit": "eV"}, {"property": "segregation energy at the deepest site that was calculated", "value": -0.716, "unit": "eV"}], "free_energy_of_segregation_eV_by_kelvin": {"400": -0.627, "500": -0.606, "600": -0.586, "700": -0.568, "800": -0.552, "900": -0.539}, "report": "Cu is fcc here, with a = 3.577 Å and a bulk modulus of 163 GPa.\nIn the grain, Ta (in place of one Cu, 12 neighbours at 2.59 Å and the next at 3.58) changes the volume by +7.86 Å³, or +69% of one Cu atom's. The learned potential PET-OMat relaxed that cell, and r²SCAN relaxed it further.\nThe energy to move one Ta from the grain to each site, without vibrations, so that a negative one attracts it. The learned potential PET-OMat picked and first relaxed these sites, and r²SCAN in the DFT code relaxed them further wherever its forces asked for that. A site's number names a place in that clean boundary, and is the same for every solute in this metal. Its count can take in other sites that are nearly alike.\n  Σ5(210) tilt, clean 1.04 J/m² at 0 K:\n    -0.72 eV, counted as 14.0 sites/nm² (in place of one Cu, 0.5 Å from site 2, 15 neighbours at 2.54–3.03 Å and the next at 3.58)\n    -0.71 eV, counted as 7.0 sites/nm² (in place of one Cu, 0.0 Å from site 3, 12 neighbours at 2.64–2.73 Å and the next at 3.47)\n    -0.35 eV, counted as 14.0 sites/nm² (in place of one Cu, 0.1 Å from site 4, 12 neighbours at 2.54–2.66 Å and the next at 3.33)\n  Σ9(221) tilt, clean 0.86 J/m² at 0 K:\n    -0.28 eV, counted as 5.2 sites/nm² (in place of one Cu, 0.4 Å from site 4, with like sites only 2.53 Å apart, 11 neighbours at 2.45–2.82 Å and the next at 3.11)\n    -0.27 eV, counted as 5.2 sites/nm² (in place of one Cu, 0.4 Å from site 3, with like sites only 2.53 Å apart, 11 neighbours at 2.44–2.79 Å and the next at 3.12)\n    -0.10 eV, counted as 10.4 sites/nm² (in place of one Cu, 0.1 Å from site 11, with like sites only 2.51 Å apart, 12 neighbours at 2.56–2.65 Å and the next at 3.45)\n    Sites set aside, since the metal stayed rebuilt in the potential once the solute was gone: 1.\n  Σ5(100) twist, clean 0.87 J/m² at 0 K:\n    -0.53 eV, counted as 6.3 sites/nm² (in place of one Cu, 0.0 Å from site 2, 12 neighbours at 2.65–2.69 Å and the next at 3.48)\n    -0.24 eV, counted as 25.0 sites/nm² (in place of one Cu, 0.1 Å from site 3, with like sites only 2.49 Å apart, 12 neighbours at 2.55–2.66 Å and the next at 3.48)\n    -0.13 eV, counted as 6.3 sites/nm² (in place of one Cu, 0.0 Å from site 4, 12 neighbours at 2.59–2.62 Å and the next at 3.52)\nTo the three boundaries together, at 500 K and a quarter of a monolayer, the free energy of segregation is -0.61 eV. It would be -0.64 without the vibrations and thermal expansion, which are the learned potential's, on the structures that it relaxed.", "cells": [{"cell": "clean grain", "dft_version": "0.2.0", "k_mesh": [6, 6, 6], "energy_eV": -716173.368090774, "stress_GPa": [[-0.0239, 0.0, -0.0], [0.0, -0.0239, -0.0], [-0.0, -0.0, -0.0239]], "total_site_moment_bohr_magnetons": 0.0, "start_made_by": "the ideal lattice", "start_angstrom": {"symbols": ["Cu", "Cu", "Cu", "Cu", "Cu", "Cu", "Cu", "Cu", "Cu", "Cu", "Cu", "Cu", "Cu", "Cu", "Cu", "Cu", "Cu", "Cu", "Cu", "Cu", "Cu", "Cu", "Cu", "Cu", "Cu", "Cu", "Cu", "Cu", "Cu", "Cu", "Cu", "Cu", "Cu", "Cu", "Cu", "Cu", "Cu", "Cu", "Cu", "Cu", "Cu", "Cu", "Cu", "Cu", "Cu", "Cu", "Cu", "Cu", "Cu", "Cu", "Cu", "Cu", "Cu", "Cu", "Cu", "Cu", "Cu", "Cu", "Cu", "Cu", "Cu", "Cu", "Cu", "Cu", "Cu", "Cu", "Cu", "Cu", "Cu", "Cu", "Cu", "Cu", "Cu", "Cu", "Cu", "Cu", "Cu", "Cu", "Cu", "Cu", "Cu", "Cu", "Cu", "Cu", "Cu", "Cu", "Cu", "Cu", "Cu", "Cu", "Cu", "Cu", "Cu", "Cu", "Cu", "Cu", "Cu", "Cu", "Cu", "Cu", "Cu", "Cu", "Cu", "Cu", "Cu", "Cu", "Cu", "Cu"], "cell": [[10.7304, 0.0, 0.0], [0.0, 10.7304, 0.0], [0.0, 0.0, 10.7304]], "positions": [[0.0, 0.0, 0.0], [0.0, 1.7884, 1.7884], [1.7884, 0.0, 1.7884], [1.7884, 1.7884, 0.0], [0.0, 0.0, 3.5768], [0.0, 1.7884, 5.3652], [1.7884, 0.0, 5.3652], [1.7884, 1.7884, 3.5768], [0.0, 0.0, 7.1536], [0.0, 1.7884, 8.942], [1.7884, 0.0, 8.942], [1.7884, 1.7884, 7.1536], [0.0, 3.5768, 0.0], [0.0, 5.3652, 1.7884], [1.7884, 3.5768, 1.7884], [1.7884, 5.3652, 0.0], [0.0, 3.5768, 3.5768], [0.0, 5.3652, 5.3652], [1.7884, 3.5768, 5.3652], [1.7884, 5.3652, 3.5768], [0.0, 3.5768, 7.1536], [0.0, 5.3652, 8.942], [1.7884, 3.5768, 8.942], [1.7884, 5.3652, 7.1536], [0.0, 7.1536, 0.0], [0.0, 8.942, 1.7884], [1.7884, 7.1536, 1.7884], [1.7884, 8.942, 0.0], [0.0, 7.1536, 3.5768], [0.0, 8.942, 5.3652], [1.7884, 7.1536, 5.3652], [1.7884, 8.942, 3.5768], [0.0, 7.1536, 7.1536], [0.0, 8.942, 8.942], [1.7884, 7.1536, 8.942], [1.7884, 8.942, 7.1536], [3.5768, 0.0, 0.0], [3.5768, 1.7884, 1.7884], [5.3652, 0.0, 1.7884], [5.3652, 1.7884, 0.0], [3.5768, 0.0, 3.5768], [3.5768, 1.7884, 5.3652], [5.3652, 0.0, 5.3652], [5.3652, 1.7884, 3.5768], [3.5768, 0.0, 7.1536], [3.5768, 1.7884, 8.942], [5.3652, 0.0, 8.942], [5.3652, 1.7884, 7.1536], [3.5768, 3.5768, 0.0], [3.5768, 5.3652, 1.7884], [5.3652, 3.5768, 1.7884], [5.3652, 5.3652, 0.0], [3.5768, 3.5768, 3.5768], [3.5768, 5.3652, 5.3652], [5.3652, 3.5768, 5.3652], [5.3652, 5.3652, 3.5768], [3.5768, 3.5768, 7.1536], [3.5768, 5.3652, 8.942], [5.3652, 3.5768, 8.942], [5.3652, 5.3652, 7.1536], [3.5768, 7.1536, 0.0], [3.5768, 8.942, 1.7884], [5.3652, 7.1536, 1.7884], [5.3652, 8.942, 0.0], [3.5768, 7.1536, 3.5768], [3.5768, 8.942, 5.3652], [5.3652, 7.1536, 5.3652], [5.3652, 8.942, 3.5768], [3.5768, 7.1536, 7.1536], [3.5768, 8.942, 8.942], [5.3652, 7.1536, 8.942], [5.3652, 8.942, 7.1536], [7.1536, 0.0, 0.0], [7.1536, 1.7884, 1.7884], [8.942, 0.0, 1.7884], [8.942, 1.7884, 0.0], [7.1536, 0.0, 3.5768], [7.1536, 1.7884, 5.3652], [8.942, 0.0, 5.3652], [8.942, 1.7884, 3.5768], [7.1536, 0.0, 7.1536], [7.1536, 1.7884, 8.942], [8.942, 0.0, 8.942], [8.942, 1.7884, 7.1536], [7.1536, 3.5768, 0.0], [7.1536, 5.3652, 1.7884], [8.942, 3.5768, 1.7884], [8.942, 5.3652, 0.0], [7.1536, 3.5768, 3.5768], [7.1536, 5.3652, 5.3652], [8.942, 3.5768, 5.3652], [8.942, 5.3652, 3.5768], [7.1536, 3.5768, 7.1536], [7.1536, 5.3652, 8.942], [8.942, 3.5768, 8.942], [8.942, 5.3652, 7.1536], [7.1536, 7.1536, 0.0], [7.1536, 8.942, 1.7884], [8.942, 7.1536, 1.7884], [8.942, 8.942, 0.0], [7.1536, 7.1536, 3.5768], [7.1536, 8.942, 5.3652], [8.942, 7.1536, 5.3652], [8.942, 8.942, 3.5768], [7.1536, 7.1536, 7.1536], [7.1536, 8.942, 8.942], [8.942, 7.1536, 8.942], [8.942, 8.942, 7.1536]]}, "relaxed_by_dft_angstrom": {"symbols": ["Cu", "Cu", "Cu", "Cu", "Cu", "Cu", "Cu", "Cu", "Cu", "Cu", "Cu", "Cu", "Cu", "Cu", "Cu", "Cu", "Cu", "Cu", "Cu", "Cu", "Cu", "Cu", "Cu", "Cu", "Cu", "Cu", "Cu", "Cu", "Cu", "Cu", "Cu", "Cu", "Cu", "Cu", "Cu", "Cu", "Cu", "Cu", "Cu", "Cu", "Cu", "Cu", "Cu", "Cu", "Cu", "Cu", "Cu", "Cu", "Cu", "Cu", "Cu", "Cu", "Cu", "Cu", "Cu", "Cu", "Cu", "Cu", "Cu", "Cu", "Cu", "Cu", "Cu", "Cu", "Cu", "Cu", "Cu", "Cu", "Cu", "Cu", "Cu", "Cu", "Cu", "Cu", "Cu", "Cu", "Cu", "Cu", "Cu", "Cu", "Cu", "Cu", "Cu", "Cu", "Cu", "Cu", "Cu", "Cu", "Cu", "Cu", "Cu", "Cu", "Cu", "Cu", "Cu", "Cu", "Cu", "Cu", "Cu", "Cu", "Cu", "Cu", "Cu", "Cu", "Cu", "Cu", "Cu", "Cu"], "cell": [[10.7304, 0.0, 0.0], [0.0, 10.7304, 0.0], [0.0, 0.0, 10.7304]], "positions": [[-0.0, -0.0, -0.0], [-0.0, 1.7884, 1.7884], [1.7884, -0.0, 1.7884], [1.7884, 1.7884, -0.0], [-0.0, -0.0, 3.5768], [-0.0, 1.7884, 5.3652], [1.7884, -0.0, 5.3652], [1.7884, 1.7884, 3.5768], [-0.0, -0.0, 7.1536], [-0.0, 1.7884, 8.942], [1.7884, -0.0, 8.942], [1.7884, 1.7884, 7.1536], [-0.0, 3.5768, -0.0], [-0.0, 5.3652, 1.7884], [1.7884, 3.5768, 1.7884], [1.7884, 5.3652, -0.0], [-0.0, 3.5768, 3.5768], [-0.0, 5.3652, 5.3652], [1.7884, 3.5768, 5.3652], [1.7884, 5.3652, 3.5768], [-0.0, 3.5768, 7.1536], [-0.0, 5.3652, 8.942], [1.7884, 3.5768, 8.942], [1.7884, 5.3652, 7.1536], [-0.0, 7.1536, -0.0], [-0.0, 8.942, 1.7884], [1.7884, 7.1536, 1.7884], [1.7884, 8.942, -0.0], [-0.0, 7.1536, 3.5768], [-0.0, 8.942, 5.3652], [1.7884, 7.1536, 5.3652], [1.7884, 8.942, 3.5768], [-0.0, 7.1536, 7.1536], [-0.0, 8.942, 8.942], [1.7884, 7.1536, 8.942], [1.7884, 8.942, 7.1536], [3.5768, -0.0, -0.0], [3.5768, 1.7884, 1.7884], [5.3652, -0.0, 1.7884], [5.3652, 1.7884, -0.0], [3.5768, -0.0, 3.5768], [3.5768, 1.7884, 5.3652], [5.3652, -0.0, 5.3652], [5.3652, 1.7884, 3.5768], [3.5768, -0.0, 7.1536], [3.5768, 1.7884, 8.942], [5.3652, -0.0, 8.942], [5.3652, 1.7884, 7.1536], [3.5768, 3.5768, -0.0], [3.5768, 5.3652, 1.7884], [5.3652, 3.5768, 1.7884], [5.3652, 5.3652, -0.0], [3.5768, 3.5768, 3.5768], [3.5768, 5.3652, 5.3652], [5.3652, 3.5768, 5.3652], [5.3652, 5.3652, 3.5768], [3.5768, 3.5768, 7.1536], [3.5768, 5.3652, 8.942], [5.3652, 3.5768, 8.942], [5.3652, 5.3652, 7.1536], [3.5768, 7.1536, -0.0], [3.5768, 8.942, 1.7884], [5.3652, 7.1536, 1.7884], [5.3652, 8.942, -0.0], [3.5768, 7.1536, 3.5768], [3.5768, 8.942, 5.3652], [5.3652, 7.1536, 5.3652], [5.3652, 8.942, 3.5768], [3.5768, 7.1536, 7.1536], [3.5768, 8.942, 8.942], [5.3652, 7.1536, 8.942], [5.3652, 8.942, 7.1536], [7.1536, -0.0, -0.0], [7.1536, 1.7884, 1.7884], [8.942, -0.0, 1.7884], [8.942, 1.7884, -0.0], [7.1536, -0.0, 3.5768], [7.1536, 1.7884, 5.3652], [8.942, -0.0, 5.3652], [8.942, 1.7884, 3.5768], [7.1536, -0.0, 7.1536], [7.1536, 1.7884, 8.942], [8.942, -0.0, 8.942], [8.942, 1.7884, 7.1536], [7.1536, 3.5768, -0.0], [7.1536, 5.3652, 1.7884], [8.942, 3.5768, 1.7884], [8.942, 5.3652, -0.0], [7.1536, 3.5768, 3.5768], [7.1536, 5.3652, 5.3652], [8.942, 3.5768, 5.3652], [8.942, 5.3652, 3.5768], [7.1536, 3.5768, 7.1536], [7.1536, 5.3652, 8.942], [8.942, 3.5768, 8.942], [8.942, 5.3652, 7.1536], [7.1536, 7.1536, -0.0], [7.1536, 8.942, 1.7884], [8.942, 7.1536, 1.7884], [8.942, 8.942, -0.0], [7.1536, 7.1536, 3.5768], [7.1536, 8.942, 5.3652], [8.942, 7.1536, 5.3652], [8.942, 8.942, 3.5768], [7.1536, 7.1536, 7.1536], [7.1536, 8.942, 8.942], [8.942, 7.1536, 8.942], [8.942, 8.942, 7.1536]]}}, {"cell": "grain with one Ta", "site": "in place of one Cu, 12 neighbours at 2.59 Å and the next at 3.58", "energy_from_the_grain_eV": 0.0, "dft_version": "0.2.0", "k_mesh": [6, 6, 6], "energy_eV": -719485.2850826131, "stress_GPa": [[-1.0622, -0.0, -0.0], [-0.0, -1.0622, -0.0], [-0.0, -0.0, -1.0622]], "total_site_moment_bohr_magnetons": 0.0, "start_made_by": "relaxation in the learned potential PET-OMat", "start_angstrom": {"symbols": ["Ta", "Cu", "Cu", "Cu", "Cu", "Cu", "Cu", "Cu", "Cu", "Cu", "Cu", "Cu", "Cu", "Cu", "Cu", "Cu", "Cu", "Cu", "Cu", "Cu", "Cu", "Cu", "Cu", "Cu", "Cu", "Cu", "Cu", "Cu", "Cu", "Cu", "Cu", "Cu", "Cu", "Cu", "Cu", "Cu", "Cu", "Cu", "Cu", "Cu", "Cu", "Cu", "Cu", "Cu", "Cu", "Cu", "Cu", "Cu", "Cu", "Cu", "Cu", "Cu", "Cu", "Cu", "Cu", "Cu", "Cu", "Cu", "Cu", "Cu", "Cu", "Cu", "Cu", "Cu", "Cu", "Cu", "Cu", "Cu", "Cu", "Cu", "Cu", "Cu", "Cu", "Cu", "Cu", "Cu", "Cu", "Cu", "Cu", "Cu", "Cu", "Cu", "Cu", "Cu", "Cu", "Cu", "Cu", "Cu", "Cu", "Cu", "Cu", "Cu", "Cu", "Cu", "Cu", "Cu", "Cu", "Cu", "Cu", "Cu", "Cu", "Cu", "Cu", "Cu", "Cu", "Cu", "Cu", "Cu"], "cell": [[10.7304, 0.0, 0.0], [0.0, 10.7304, 0.0], [0.0, 0.0, 10.7304]], "positions": [[0.001142, 0.002503, 0.005775], [0.001142, 1.829852, 1.833124], [1.82849, 0.002503, 1.833124], [1.82849, 1.829852, 0.005775], [0.001142, 0.002503, 3.583885], [0.001142, 1.791858, 5.370975], [1.790496, 0.002503, 5.370975], [1.798057, 1.799419, 3.594717], [0.001142, 0.002503, 7.158066], [0.001142, 1.829852, 8.908826], [1.82849, 0.002503, 8.908826], [1.798057, 1.799419, 7.147233], [0.001142, 3.580613, 0.005775], [0.001142, 5.367703, 1.79513], [1.798057, 3.591445, 1.802691], [1.790496, 5.367703, 0.005775], [0.001142, 3.597497, 3.600769], [0.001142, 5.367703, 5.370975], [1.794046, 3.583785, 5.370975], [1.794046, 5.367703, 3.587057], [0.001142, 3.597497, 7.141181], [0.001142, 5.367703, 8.94682], [1.798057, 3.591445, 8.939259], [1.794046, 5.367703, 7.154894], [0.001142, 7.154794, 0.005775], [0.001142, 8.905554, 1.833124], [1.798057, 7.143961, 1.802691], [1.82849, 8.905554, 0.005775], [0.001142, 7.137909, 3.600769], [0.001142, 8.943548, 5.370975], [1.794046, 7.151622, 5.370975], [1.798057, 8.935987, 3.594717], [0.001142, 7.137909, 7.141181], [0.001142, 8.905554, 8.908826], [1.798057, 7.143961, 8.939259], [1.798057, 8.935987, 7.147233], [3.579251, 0.002503, 0.005775], [3.590084, 1.799419, 1.802691], [5.366342, 0.002503, 1.79513], [5.366342, 1.791858, 0.005775], [3.596135, 0.002503, 3.600769], [3.582423, 1.795408, 5.370975], [5.366342, 0.002503, 5.370975], [5.366342, 1.795408, 3.587057], [3.596135, 0.002503, 7.141181], [3.590084, 1.799419, 8.939259], [5.366342, 0.002503, 8.94682], [5.366342, 1.795408, 7.154894], [3.596135, 3.597497, 0.005775], [3.582423, 5.367703, 1.79868], [5.366342, 3.583785, 1.79868], [5.366342, 5.367703, 0.005775], [3.582742, 3.584104, 3.587376], [3.581517, 5.367703, 5.370975], [5.366342, 3.582879, 5.370975], [5.366342, 5.367703, 3.586151], [3.582742, 3.584104, 7.154574], [3.582423, 5.367703, 8.94327], [5.366342, 3.583785, 8.94327], [5.366342, 5.367703, 7.1558], [3.596135, 7.137909, 0.005775], [3.590084, 8.935987, 1.802691], [5.366342, 7.151622, 1.79868], [5.366342, 8.943548, 0.005775], [3.582742, 7.151302, 3.587376], [3.582423, 8.939998, 5.370975], [5.366342, 7.152528, 5.370975], [5.366342, 8.939998, 3.587057], [3.582742, 7.151302, 7.154574], [3.590084, 8.935987, 8.939259], [5.366342, 7.151622, 8.94327], [5.366342, 8.939998, 7.154894], [7.153432, 0.002503, 0.005775], [7.142599, 1.799419, 1.802691], [8.904193, 0.002503, 1.833124], [8.904193, 1.829852, 0.005775], [7.136548, 0.002503, 3.600769], [7.15026, 1.795408, 5.370975], [8.942187, 0.002503, 5.370975], [8.934626, 1.799419, 3.594717], [7.136548, 0.002503, 7.141181], [7.142599, 1.799419, 8.939259], [8.904193, 0.002503, 8.908826], [8.934626, 1.799419, 7.147233], [7.136548, 3.597497, 0.005775], [7.15026, 5.367703, 1.79868], [8.934626, 3.591445, 1.802691], [8.942187, 5.367703, 0.005775], [7.149941, 3.584104, 3.587376], [7.151166, 5.367703, 5.370975], [8.938637, 3.583785, 5.370975], [8.938637, 5.367703, 3.587057], [7.149941, 3.584104, 7.154574], [7.15026, 5.367703, 8.94327], [8.934626, 3.591445, 8.939259], [8.938637, 5.367703, 7.154894], [7.136548, 7.137909, 0.005775], [7.142599, 8.935987, 1.802691], [8.934626, 7.143961, 1.802691], [8.904193, 8.905554, 0.005775], [7.149941, 7.151302, 3.587376], [7.15026, 8.939998, 5.370975], [8.938637, 7.151622, 5.370975], [8.934626, 8.935987, 3.594717], [7.149941, 7.151302, 7.154574], [7.142599, 8.935987, 8.939259], [8.934626, 7.143961, 8.939259], [8.934626, 8.935987, 7.147233]]}, "relaxed_by_dft_angstrom": {"symbols": ["Ta", "Cu", "Cu", "Cu", "Cu", "Cu", "Cu", "Cu", "Cu", "Cu", "Cu", "Cu", "Cu", "Cu", "Cu", "Cu", "Cu", "Cu", "Cu", "Cu", "Cu", "Cu", "Cu", "Cu", "Cu", "Cu", "Cu", "Cu", "Cu", "Cu", "Cu", "Cu", "Cu", "Cu", "Cu", "Cu", "Cu", "Cu", "Cu", "Cu", "Cu", "Cu", "Cu", "Cu", "Cu", "Cu", "Cu", "Cu", "Cu", "Cu", "Cu", "Cu", "Cu", "Cu", "Cu", "Cu", "Cu", "Cu", "Cu", "Cu", "Cu", "Cu", "Cu", "Cu", "Cu", "Cu", "Cu", "Cu", "Cu", "Cu", "Cu", "Cu", "Cu", "Cu", "Cu", "Cu", "Cu", "Cu", "Cu", "Cu", "Cu", "Cu", "Cu", "Cu", "Cu", "Cu", "Cu", "Cu", "Cu", "Cu", "Cu", "Cu", "Cu", "Cu", "Cu", "Cu", "Cu", "Cu", "Cu", "Cu", "Cu", "Cu", "Cu", "Cu", "Cu", "Cu", "Cu", "Cu"], "cell": [[10.7304, 0.0, 0.0], [0.0, 10.7304, 0.0], [0.0, 0.0, 10.7304]], "positions": [[0.001142, 0.002503, 0.005775], [0.001142, 1.834496, 1.837768], [1.833134, 0.002503, 1.837768], [1.833134, 1.834496, 0.005775], [0.001142, 0.002503, 3.582237], [0.001142, 1.79124, 5.370975], [1.789879, 0.002503, 5.370975], [1.798656, 1.800018, 3.596159], [0.001142, 0.002503, 7.159714], [0.001142, 1.834496, 8.904183], [1.833134, 0.002503, 8.904183], [1.798656, 1.800018, 7.145792], [0.001142, 3.578965, 0.005775], [0.001142, 5.367703, 1.794512], [1.798656, 3.592887, 1.80329], [1.789879, 5.367703, 0.005775], [0.001142, 3.598431, 3.601703], [0.001142, 5.367703, 5.370975], [1.794508, 3.584289, 5.370975], [1.794508, 5.367703, 3.587561], [0.001142, 3.598431, 7.140248], [0.001142, 5.367703, 8.947438], [1.798656, 3.592887, 8.93866], [1.794508, 5.367703, 7.154389], [0.001142, 7.156442, 0.005775], [0.001142, 8.900911, 1.837768], [1.798656, 7.14252, 1.80329], [1.833134, 8.900911, 0.005775], [0.001142, 7.136976, 3.601703], [0.001142, 8.944166, 5.370975], [1.794508, 7.151117, 5.370975], [1.798656, 8.935388, 3.596159], [0.001142, 7.136976, 7.140248], [0.001142, 8.900911, 8.904183], [1.798656, 7.14252, 8.93866], [1.798656, 8.935388, 7.145792], [3.577603, 0.002503, 0.005775], [3.591525, 1.800018, 1.80329], [5.366342, 0.002503, 1.794512], [5.366342, 1.79124, 0.005775], [3.597069, 0.002503, 3.601703], [3.582928, 1.79587, 5.370975], [5.366342, 0.002503, 5.370975], [5.366342, 1.79587, 3.587561], [3.597069, 0.002503, 7.140248], [3.591525, 1.800018, 8.93866], [5.366342, 0.002503, 8.947438], [5.366342, 1.79587, 7.154389], [3.597069, 3.598431, 0.005775], [3.582928, 5.367703, 1.799142], [5.366342, 3.584289, 1.799142], [5.366342, 5.367703, 0.005775], [3.582601, 3.583962, 3.587234], [3.582029, 5.367703, 5.370975], [5.366342, 3.58339, 5.370975], [5.366342, 5.367703, 3.586662], [3.582601, 3.583962, 7.154716], [3.582928, 5.367703, 8.942809], [5.366342, 3.584289, 8.942809], [5.366342, 5.367703, 7.155288], [3.597069, 7.136976, 0.005775], [3.591525, 8.935388, 1.80329], [5.366342, 7.151117, 1.799142], [5.366342, 8.944166, 0.005775], [3.582601, 7.151444, 3.587234], [3.582928, 8.939537, 5.370975], [5.366342, 7.152016, 5.370975], [5.366342, 8.939537, 3.587561], [3.582601, 7.151444, 7.154716], [3.591525, 8.935388, 8.93866], [5.366342, 7.151117, 8.942809], [5.366342, 8.939537, 7.154389], [7.15508, 0.002503, 0.005775], [7.141158, 1.800018, 1.80329], [8.899549, 0.002503, 1.837768], [8.899549, 1.834496, 0.005775], [7.135614, 0.002503, 3.601703], [7.149756, 1.79587, 5.370975], [8.942804, 0.002503, 5.370975], [8.934027, 1.800018, 3.596159], [7.135614, 0.002503, 7.140248], [7.141158, 1.800018, 8.93866], [8.899549, 0.002503, 8.904183], [8.934027, 1.800018, 7.145792], [7.135614, 3.598431, 0.005775], [7.149756, 5.367703, 1.799142], [8.934027, 3.592887, 1.80329], [8.942804, 5.367703, 0.005775], [7.150083, 3.583962, 3.587234], [7.150654, 5.367703, 5.370975], [8.938175, 3.584289, 5.370975], [8.938175, 5.367703, 3.587561], [7.150083, 3.583962, 7.154716], [7.149756, 5.367703, 8.942809], [8.934027, 3.592887, 8.93866], [8.938175, 5.367703, 7.154389], [7.135614, 7.136976, 0.005775], [7.141158, 8.935388, 1.80329], [8.934027, 7.14252, 1.80329], [8.899549, 8.900911, 0.005775], [7.150083, 7.151444, 3.587234], [7.149756, 8.939537, 5.370975], [8.938175, 7.151117, 5.370975], [8.934027, 8.935388, 3.596159], [7.150083, 7.151444, 7.154716], [7.141158, 8.935388, 8.93866], [8.934027, 7.14252, 8.93866], [8.934027, 8.935388, 7.145792]]}}, {"cell": "clean Σ5(210) tilt boundary", "dft_version": "0.2.0", "k_mesh": [5, 4, 2], "energy_eV": -583541.2245810655, "stress_GPa": [[1.6863, 0.0022, -0.0422], [0.0022, 2.2322, -0.0148], [-0.0422, -0.0148, 0.4077]], "total_site_moment_bohr_magnetons": 0.0, "start_made_by": "relaxation in the learned potential PET-OMat", "start_angstrom": {"symbols": ["Cu", "Cu", "Cu", "Cu", "Cu", "Cu", "Cu", "Cu", "Cu", "Cu", "Cu", "Cu", "Cu", "Cu", "Cu", "Cu", "Cu", "Cu", "Cu", "Cu", "Cu", "Cu", "Cu", "Cu", "Cu", "Cu", "Cu", "Cu", "Cu", "Cu", "Cu", "Cu", "Cu", "Cu", "Cu", "Cu", "Cu", "Cu", "Cu", "Cu", "Cu", "Cu", "Cu", "Cu", "Cu", "Cu", "Cu", "Cu", "Cu", "Cu", "Cu", "Cu", "Cu", "Cu", "Cu", "Cu", "Cu", "Cu", "Cu", "Cu", "Cu", "Cu", "Cu", "Cu", "Cu", "Cu", "Cu", "Cu", "Cu", "Cu", "Cu", "Cu", "Cu", "Cu", "Cu", "Cu", "Cu", "Cu", "Cu", "Cu", "Cu", "Cu", "Cu", "Cu", "Cu", "Cu", "Cu", "Cu"], "cell": [[7.1536, 0.0, 0.0], [0.0, 7.997968, -0.0], [1.758593, 0.866447, 18.300013]], "positions": [[3.562939, 0.94351, 14.136372], [5.345896, 2.512504, 15.267033], [3.558247, 4.099285, 15.811182], [3.557075, 1.659672, 16.693875], [5.344671, 3.305756, 17.542357], [7.162472, 0.019972, 0.011272], [1.796867, 1.599619, 0.7802], [3.584463, 3.245703, 1.628682], [3.583291, 0.806091, 2.511375], [1.795642, 2.392871, 3.055524], [1.790199, 7.960849, 4.186185], [5.35631, 2.478692, 12.999108], [3.5673, 4.066663, 12.468196], [3.568505, 1.630725, 11.571535], [5.35801, 3.269943, 10.727348], [1.781552, 0.850951, 9.980081], [3.570769, 2.452688, 9.161279], [5.359986, 4.054424, 8.342476], [1.783528, 1.635432, 7.595209], [3.573033, 3.27465, 6.751022], [3.574239, 0.838712, 5.854361], [1.785228, 2.426683, 5.32345], [5.351339, 4.942494, 14.136372], [7.134296, 6.511488, 15.267033], [5.346647, 8.098268, 15.811182], [5.345475, 5.658656, 16.693875], [7.133071, 7.30474, 17.542357], [1.797272, 4.018956, 0.011272], [3.585267, 5.598603, 0.7802], [5.372863, 7.244687, 1.628682], [5.371691, 4.805074, 2.511375], [3.584042, 6.391855, 3.055524], [3.578599, 3.961865, 4.186185], [7.14471, 6.477676, 12.999108], [5.3557, 8.065647, 12.468196], [5.356905, 5.629709, 11.571535], [7.14641, 7.268927, 10.727348], [3.569952, 4.849935, 9.980081], [5.359169, 6.451671, 9.161279], [7.148386, 8.053408, 8.342476], [3.571928, 5.634416, 7.595209], [5.361433, 7.273634, 6.751022], [5.362639, 4.837696, 5.854361], [3.573628, 6.425667, 5.32345], [7.139739, 0.94351, 14.136372], [1.769096, 2.512504, 15.267033], [7.135047, 4.099285, 15.811182], [7.133875, 1.659672, 16.693875], [1.767871, 3.305756, 17.542357], [3.585672, 0.019972, 0.011272], [5.373667, 1.599619, 0.7802], [7.161263, 3.245703, 1.628682], [7.160091, 0.806091, 2.511375], [5.372442, 2.392871, 3.055524], [5.366999, 7.960849, 4.186185], [1.77951, 2.478692, 12.999108], [7.1441, 4.066663, 12.468196], [7.145305, 1.630725, 11.571535], [1.78121, 3.269943, 10.727348], [5.358352, 0.850951, 9.980081], [7.147569, 2.452688, 9.161279], [1.783186, 4.054424, 8.342476], [5.360328, 1.635432, 7.595209], [7.149833, 3.27465, 6.751022], [7.151039, 0.838712, 5.854361], [5.362028, 2.426683, 5.32345], [1.774539, 4.942494, 14.136372], [3.557496, 6.511488, 15.267033], [1.769847, 8.098268, 15.811182], [1.768675, 5.658656, 16.693875], [3.556271, 7.30474, 17.542357], [5.374072, 4.018956, 0.011272], [7.162067, 5.598603, 0.7802], [1.796063, 7.244687, 1.628682], [1.794891, 4.805074, 2.511375], [7.160842, 6.391855, 3.055524], [7.155399, 3.961865, 4.186185], [3.56791, 6.477676, 12.999108], [1.7789, 8.065647, 12.468196], [1.780105, 5.629709, 11.571535], [3.56961, 7.268927, 10.727348], [7.146752, 4.849935, 9.980081], [1.782369, 6.451671, 9.161279], [3.571586, 8.053408, 8.342476], [7.148728, 5.634416, 7.595209], [1.784633, 7.273634, 6.751022], [1.785839, 4.837696, 5.854361], [7.150428, 6.425667, 5.32345]]}, "relaxed_by_dft_angstrom": {"symbols": ["Cu", "Cu", "Cu", "Cu", "Cu", "Cu", "Cu", "Cu", "Cu", "Cu", "Cu", "Cu", "Cu", "Cu", "Cu", "Cu", "Cu", "Cu", "Cu", "Cu", "Cu", "Cu", "Cu", "Cu", "Cu", "Cu", "Cu", "Cu", "Cu", "Cu", "Cu", "Cu", "Cu", "Cu", "Cu", "Cu", "Cu", "Cu", "Cu", "Cu", "Cu", "Cu", "Cu", "Cu", "Cu", "Cu", "Cu", "Cu", "Cu", "Cu", "Cu", "Cu", "Cu", "Cu", "Cu", "Cu", "Cu", "Cu", "Cu", "Cu", "Cu", "Cu", "Cu", "Cu", "Cu", "Cu", "Cu", "Cu", "Cu", "Cu", "Cu", "Cu", "Cu", "Cu", "Cu", "Cu", "Cu", "Cu", "Cu", "Cu", "Cu", "Cu", "Cu", "Cu", "Cu", "Cu", "Cu", "Cu"], "cell": [[7.1536, 0.0, 0.0], [0.0, 7.997968, 0.0], [1.758593, 0.866447, 18.300013]], "positions": [[3.562939, 0.94351, 14.136372], [5.345896, 2.512504, 15.267033], [3.558247, 4.099284, 15.811182], [3.557075, 1.659672, 16.693875], [5.344671, 3.305756, 17.542357], [7.162473, 0.019972, 0.011272], [1.796867, 1.599619, 0.7802], [3.584463, 3.245703, 1.628682], [3.583291, 0.806091, 2.511375], [1.795642, 2.392871, 3.055524], [1.790199, 7.960849, 4.186185], [5.35631, 2.478692, 12.999108], [3.5673, 4.066663, 12.468196], [3.568505, 1.630725, 11.571535], [5.35801, 3.269943, 10.727348], [1.781552, 0.850951, 9.980081], [3.570769, 2.452687, 9.161279], [5.359986, 4.054424, 8.342476], [1.783528, 1.635432, 7.595209], [3.573033, 3.27465, 6.751022], [3.574239, 0.838712, 5.854361], [1.785228, 2.426683, 5.32345], [5.351339, 4.942494, 14.136372], [7.134296, 6.511488, 15.267033], [5.346647, 8.098268, 15.811182], [5.345475, 5.658656, 16.693875], [7.133071, 7.30474, 17.542357], [1.797273, 4.018956, 0.011272], [3.585267, 5.598603, 0.7802], [5.372863, 7.244687, 1.628682], [5.371691, 4.805075, 2.511375], [3.584042, 6.391855, 3.055524], [3.578599, 3.961865, 4.186185], [7.14471, 6.477676, 12.999108], [5.3557, 8.065647, 12.468196], [5.356905, 5.629709, 11.571535], [7.14641, 7.268927, 10.727348], [3.569952, 4.849935, 9.980081], [5.359169, 6.451672, 9.161279], [7.148386, 8.053408, 8.342476], [3.571928, 5.634416, 7.595209], [5.361433, 7.273634, 6.751022], [5.362639, 4.837696, 5.854361], [3.573628, 6.425667, 5.32345], [7.139739, 0.94351, 14.136372], [1.769096, 2.512504, 15.267033], [7.135047, 4.099284, 15.811182], [7.133875, 1.659672, 16.693875], [1.767871, 3.305756, 17.542357], [3.585673, 0.019972, 0.011272], [5.373667, 1.599619, 0.7802], [7.161263, 3.245703, 1.628682], [7.160091, 0.806091, 2.511375], [5.372442, 2.392871, 3.055524], [5.366999, 7.960849, 4.186185], [1.77951, 2.478692, 12.999108], [7.1441, 4.066663, 12.468196], [7.145305, 1.630725, 11.571535], [1.78121, 3.269943, 10.727348], [5.358352, 0.850951, 9.980081], [7.147569, 2.452687, 9.161279], [1.783186, 4.054424, 8.342476], [5.360328, 1.635432, 7.595209], [7.149833, 3.27465, 6.751022], [7.151039, 0.838712, 5.854361], [5.362028, 2.426683, 5.32345], [1.774539, 4.942494, 14.136372], [3.557496, 6.511488, 15.267033], [1.769847, 8.098268, 15.811182], [1.768675, 5.658656, 16.693875], [3.556271, 7.30474, 17.542357], [5.374073, 4.018956, 0.011272], [7.162067, 5.598603, 0.7802], [1.796063, 7.244687, 1.628682], [1.794891, 4.805075, 2.511375], [7.160842, 6.391855, 3.055524], [7.155399, 3.961865, 4.186185], [3.56791, 6.477676, 12.999108], [1.7789, 8.065647, 12.468196], [1.780105, 5.629709, 11.571535], [3.56961, 7.268927, 10.727348], [7.146752, 4.849935, 9.980081], [1.782369, 6.451672, 9.161279], [3.571586, 8.053408, 8.342476], [7.148728, 5.634416, 7.595209], [1.784633, 7.273634, 6.751022], [1.785839, 4.837696, 5.854361], [7.150428, 6.425667, 5.32345]]}}, {"cell": "Σ5(210) tilt boundary with one Ta", "site": "in place of one Cu, 0.5 Å from site 2, 15 neighbours at 2.54–3.03 Å and the next at 3.58", "energy_from_the_grain_eV": -0.716, "dft_version": "0.2.0", "k_mesh": [5, 4, 2], "energy_eV": -586853.8820112012, "stress_GPa": [[0.8648, -0.0065, -0.0985], [-0.0065, 1.0021, -0.6808], [-0.0985, -0.6808, 0.2312]], "total_site_moment_bohr_magnetons": 0.0, "start_made_by": "relaxation in the learned potential PET-OMat", "start_angstrom": {"symbols": ["Cu", "Cu", "Cu", "Cu", "Cu", "Cu", "Cu", "Cu", "Cu", "Cu", "Cu", "Cu", "Cu", "Cu", "Cu", "Cu", "Cu", "Cu", "Cu", "Cu", "Cu", "Cu", "Cu", "Cu", "Cu", "Cu", "Cu", "Cu", "Cu", "Cu", "Cu", "Cu", "Cu", "Cu", "Cu", "Cu", "Cu", "Cu", "Cu", "Cu", "Cu", "Cu", "Cu", "Cu", "Cu", "Cu", "Cu", "Cu", "Cu", "Cu", "Cu", "Cu", "Cu", "Cu", "Cu", "Cu", "Cu", "Cu", "Cu", "Cu", "Cu", "Cu", "Cu", "Cu", "Cu", "Cu", "Cu", "Cu", "Cu", "Cu", "Cu", "Cu", "Cu", "Cu", "Cu", "Cu", "Cu", "Cu", "Cu", "Cu", "Cu", "Cu", "Cu", "Cu", "Cu", "Cu", "Ta", "Cu"], "cell": [[7.1536, 0.0, 0.0], [0.0, 7.997968, 0.0], [1.758593, 0.866447, 18.300013]], "positions": [[3.566391, 0.944612, 14.137666], [5.347376, 2.363546, 15.27527], [3.557665, 3.948227, 15.786887], [3.55672, 1.494964, 16.699357], [5.342039, 3.130925, 17.539119], [7.162387, -0.16925, 0.019715], [1.795624, 1.400812, 0.786073], [3.573861, 3.037943, 1.603199], [3.571021, 0.589065, 2.490867], [1.793394, 2.159461, 3.075717], [1.78821, 7.823295, 4.206308], [5.356546, 2.605662, 13.01452], [3.56622, 4.193635, 12.453077], [3.570632, 1.771073, 11.583629], [5.357901, 3.421035, 10.730937], [1.782109, 1.014888, 10.006134], [3.567579, 2.634705, 9.169194], [5.360032, 4.241619, 8.324345], [1.782788, 1.826346, 7.628649], [3.569274, 3.467719, 6.717186], [3.568563, 1.042492, 5.918985], [1.785185, 2.540213, 5.328986], [5.352045, 4.941546, 14.145899], [7.133753, 6.365165, 15.302962], [5.344895, 7.947703, 15.793765], [5.344159, 5.502937, 16.719589], [7.13239, 7.137466, 17.578478], [1.796356, 3.842148, 0.013678], [3.57937, 5.423382, 0.828801], [5.371098, 7.040237, 1.695118], [5.370491, 4.617076, 2.460483], [3.555884, 6.141069, 3.179961], [3.639069, 3.749285, 4.101351], [7.146535, 6.595369, 13.040675], [5.355561, 8.187503, 12.462338], [5.357528, 5.760638, 11.599089], [7.153003, 7.40741, 10.765723], [3.566901, 5.008198, 9.974895], [5.359171, 6.60552, 9.213336], [7.172028, 8.228435, 8.398617], [3.565922, 5.807253, 7.575402], [5.363801, 7.505149, 6.902108], [5.35617, 4.954687, 5.723055], [3.739724, 6.737474, 5.380281], [7.136165, 0.944967, 14.137329], [1.769149, 2.361908, 15.274227], [7.135911, 3.949108, 15.788432], [7.134145, 1.489767, 16.696559], [1.769156, 3.131427, 17.538582], [3.584338, -0.168959, 0.02102], [5.372813, 1.395864, 0.772034], [7.169115, 3.038167, 1.603255], [7.170039, 0.589184, 2.488464], [5.371659, 2.211419, 3.023923], [5.369755, 8.058977, 4.168687], [1.780073, 2.605287, 13.012907], [7.14538, 4.1933, 12.451625], [7.143808, 1.771286, 11.583079], [1.781377, 3.425171, 10.725992], [5.358821, 1.003978, 10.000258], [7.151342, 2.635573, 9.16845], [1.784172, 4.248421, 8.28178], [5.361506, 1.839238, 7.644409], [7.154301, 3.470503, 6.714676], [7.156467, 1.037857, 5.917084], [5.364192, 2.500068, 5.324427], [1.773549, 4.943411, 14.141853], [3.558677, 6.363, 15.298872], [1.771313, 7.947363, 15.789283], [1.769607, 5.503838, 16.717859], [3.555464, 7.137198, 17.571888], [5.37348, 3.83898, 0.003319], [7.165572, 5.423294, 0.827765], [1.795272, 7.031992, 1.66835], [1.793357, 4.574979, 2.544617], [7.185968, 6.142577, 3.177398], [7.094479, 3.754587, 4.10399], [3.566256, 6.59525, 13.037569], [1.778822, 8.192711, 12.470428], [1.779734, 5.764226, 11.589089], [3.563094, 7.407828, 10.764048], [7.150421, 5.008141, 9.974518], [1.782862, 6.609114, 9.183041], [3.549556, 8.228712, 8.396515], [7.155526, 5.806536, 7.577553], [1.784966, 7.453245, 6.767383], [1.79421, 5.120066, 5.427237], [6.988974, 6.725457, 5.380531]]}, "relaxed_by_dft_angstrom": {"symbols": ["Cu", "Cu", "Cu", "Cu", "Cu", "Cu", "Cu", "Cu", "Cu", "Cu", "Cu", "Cu", "Cu", "Cu", "Cu", "Cu", "Cu", "Cu", "Cu", "Cu", "Cu", "Cu", "Cu", "Cu", "Cu", "Cu", "Cu", "Cu", "Cu", "Cu", "Cu", "Cu", "Cu", "Cu", "Cu", "Cu", "Cu", "Cu", "Cu", "Cu", "Cu", "Cu", "Cu", "Cu", "Cu", "Cu", "Cu", "Cu", "Cu", "Cu", "Cu", "Cu", "Cu", "Cu", "Cu", "Cu", "Cu", "Cu", "Cu", "Cu", "Cu", "Cu", "Cu", "Cu", "Cu", "Cu", "Cu", "Cu", "Cu", "Cu", "Cu", "Cu", "Cu", "Cu", "Cu", "Cu", "Cu", "Cu", "Cu", "Cu", "Cu", "Cu", "Cu", "Cu", "Cu", "Cu", "Ta", "Cu"], "cell": [[7.1536, 0.0, 0.0], [0.0, 7.997968, 0.0], [1.758593, 0.866447, 18.300013]], "positions": [[3.566944, 0.938175, 14.135297], [5.349805, 2.364422, 15.270191], [3.557789, 3.948467, 15.794172], [3.557354, 1.498545, 16.694314], [5.342567, 3.131692, 17.536957], [7.163883, -0.1682, 0.017962], [1.795864, 1.406242, 0.781698], [3.577145, 3.037887, 1.60234], [3.570423, 0.589642, 2.472832], [1.792553, 2.161441, 3.070395], [1.787206, 7.837275, 4.205215], [5.355867, 2.602399, 13.012204], [3.565708, 4.1886, 12.441752], [3.570952, 1.769961, 11.580886], [5.357426, 3.416613, 10.726157], [1.781303, 1.019973, 10.010922], [3.567936, 2.636623, 9.164994], [5.360164, 4.243747, 8.316618], [1.782691, 1.830886, 7.632275], [3.56303, 3.465537, 6.719559], [3.582077, 1.048223, 5.938358], [1.78283, 2.51821, 5.324394], [5.353724, 4.938483, 14.140967], [7.134871, 6.36878, 15.302439], [5.345181, 7.947942, 15.806144], [5.343381, 5.505054, 16.716482], [7.133212, 7.136404, 17.581173], [1.796963, 3.845193, 0.008844], [3.579263, 5.4251, 0.832505], [5.370155, 7.036913, 1.695455], [5.3699, 4.618597, 2.458445], [3.544693, 6.140237, 3.189343], [3.635607, 3.740228, 4.093129], [7.145931, 6.588608, 13.042535], [5.355798, 8.184792, 12.452875], [5.359639, 5.755798, 11.601671], [7.153873, 7.404818, 10.767863], [3.568941, 5.007904, 9.977215], [5.359548, 6.605115, 9.218287], [7.173117, 8.226947, 8.40299], [3.561227, 5.810324, 7.578971], [5.362973, 7.497379, 6.908801], [5.356496, 4.960098, 5.745942], [3.739, 6.748909, 5.384283], [7.135904, 0.939997, 14.133164], [1.767077, 2.363466, 15.271229], [7.135613, 3.95206, 15.805343], [7.134181, 1.490326, 16.694328], [1.769839, 3.132253, 17.537578], [3.582984, -0.168189, 0.016565], [5.372563, 1.397281, 0.769943], [7.165694, 3.039208, 1.601394], [7.17064, 0.590117, 2.470663], [5.371696, 2.208595, 3.024937], [5.368827, 8.048042, 4.155529], [1.781915, 2.598039, 13.012807], [7.147258, 4.187245, 12.442654], [7.144362, 1.770885, 11.581916], [1.782713, 3.424873, 10.728394], [5.359862, 1.003425, 10.000189], [7.151095, 2.638371, 9.165635], [1.784943, 4.254126, 8.290936], [5.361401, 1.835591, 7.646322], [7.159933, 3.469532, 6.719202], [7.1419, 1.041121, 5.937588], [5.365146, 2.509966, 5.324072], [1.772631, 4.939315, 14.139532], [3.558326, 6.366328, 15.294356], [1.771485, 7.948841, 15.806778], [1.770716, 5.504258, 16.715738], [3.555294, 7.136112, 17.572218], [5.372802, 3.842825, 0.003919], [7.165329, 5.424871, 0.83099], [1.795823, 7.033602, 1.668105], [1.792579, 4.575445, 2.523724], [7.19634, 6.144059, 3.184624], [7.094785, 3.749839, 4.095351], [3.568935, 6.586946, 13.03507], [1.779653, 8.186824, 12.465481], [1.778753, 5.765965, 11.589657], [3.563241, 7.405769, 10.764032], [7.149374, 5.006701, 9.975937], [1.783538, 6.612384, 9.18671], [3.547608, 8.228008, 8.399951], [7.160873, 5.810281, 7.580801], [1.784563, 7.466832, 6.766518], [1.792543, 5.116582, 5.432339], [6.986468, 6.735551, 5.383658]]}}, {"cell": "Σ5(210) tilt boundary with one Ta", "site": "in place of one Cu, 0.0 Å from site 3, 12 neighbours at 2.64–2.73 Å and the next at 3.47", "energy_from_the_grain_eV": -0.712, "dft_version": "0.2.0", "k_mesh": [5, 4, 2], "energy_eV": -586853.8472106124, "stress_GPa": [[0.9547, -0.0032, -0.0804], [-0.0032, 1.706, 0.0614], [-0.0804, 0.0614, -0.9233]], "total_site_moment_bohr_magnetons": 0.0, "start_made_by": "relaxation in the learned potential PET-OMat", "start_angstrom": {"symbols": ["Cu", "Cu", "Cu", "Cu", "Cu", "Cu", "Cu", "Cu", "Cu", "Cu", "Cu", "Cu", "Cu", "Cu", "Cu", "Cu", "Cu", "Cu", "Cu", "Cu", "Cu", "Cu", "Cu", "Cu", "Cu", "Cu", "Cu", "Cu", "Cu", "Cu", "Cu", "Cu", "Cu", "Cu", "Cu", "Cu", "Cu", "Cu", "Cu", "Cu", "Cu", "Cu", "Cu", "Cu", "Cu", "Cu", "Cu", "Cu", "Cu", "Cu", "Cu", "Cu", "Cu", "Cu", "Cu", "Cu", "Cu", "Cu", "Cu", "Cu", "Cu", "Cu", "Cu", "Cu", "Cu", "Cu", "Cu", "Cu", "Cu", "Cu", "Cu", "Cu", "Cu", "Cu", "Cu", "Cu", "Ta", "Cu", "Cu", "Cu", "Cu", "Cu", "Cu", "Cu", "Cu", "Cu", "Cu", "Cu"], "cell": [[7.1536, 0.0, 0.0], [0.0, 7.997968, 0.0], [1.758593, 0.866447, 18.300013]], "positions": [[3.565694, 0.942901, 14.141603], [5.346403, 2.502099, 15.266723], [3.557472, 4.092369, 15.785583], [3.552206, 1.6611, 16.689778], [5.344202, 3.304631, 17.52276], [7.161892, 0.030839, 0.020682], [1.793268, 1.604954, 0.771795], [3.583218, 3.245869, 1.57919], [3.581699, 0.789576, 2.468892], [1.838453, 2.398288, 3.050482], [1.813178, 7.974412, 4.190316], [5.356366, 2.479026, 13.007368], [3.567516, 4.067417, 12.484335], [3.569354, 1.627799, 11.589467], [5.358198, 3.271721, 10.750523], [1.779249, 0.853026, 10.002053], [3.571432, 2.450194, 9.196275], [5.359952, 4.055914, 8.385839], [1.781707, 1.636511, 7.620789], [3.574035, 3.269071, 6.814994], [3.575609, 0.812783, 5.909681], [1.835336, 2.420778, 5.346328], [5.352248, 4.945676, 14.135185], [7.133337, 6.511783, 15.26755], [5.345099, 8.094709, 15.814738], [5.344999, 5.656845, 16.680123], [7.140182, 7.314438, 17.535166], [1.79713, 4.019787, -0.026445], [3.583926, 5.619227, 0.747543], [5.381022, 7.256519, 1.623825], [5.342145, 4.816787, 2.445106], [3.583233, 6.402363, 3.051082], [3.57926, 4.000265, 4.190791], [7.144829, 6.477324, 13.00385], [5.354904, 8.064314, 12.484218], [5.357021, 5.632963, 11.582326], [7.146968, 7.273719, 10.740919], [3.570577, 4.854431, 10.003246], [5.364576, 6.461793, 9.179259], [7.149066, 8.061502, 8.348211], [3.572575, 5.654538, 7.635073], [5.373258, 7.281104, 6.763822], [5.33202, 4.844611, 5.930139], [3.574273, 6.429763, 5.333646], [7.13748, 0.939703, 14.144813], [1.768182, 2.500741, 15.258887], [7.1354, 4.093338, 15.78554], [7.137718, 1.660365, 16.690199], [1.766919, 3.304949, 17.516719], [3.584789, 0.028011, -0.000529], [5.375064, 1.604122, 0.771838], [7.159994, 3.245541, 1.594598], [7.159748, 0.840846, 2.552405], [5.32639, 2.396189, 3.049639], [5.344369, 7.974763, 4.190033], [1.779775, 2.478689, 13.001896], [7.144392, 4.06689, 12.478433], [7.144827, 1.625484, 11.595673], [1.781308, 3.272445, 10.748252], [5.361571, 0.8527, 10.001852], [7.147559, 2.449466, 9.20038], [1.784381, 4.056311, 8.385199], [5.363146, 1.63606, 7.620166], [7.150908, 3.269574, 6.79793], [7.151995, 0.867259, 5.823211], [5.315477, 2.42211, 5.346027], [1.773871, 4.945746, 14.137142], [3.557358, 6.510206, 15.267996], [1.770336, 8.095431, 15.805672], [1.767817, 5.657531, 16.683129], [3.547771, 7.314488, 17.535417], [5.372301, 4.020053, -0.026363], [7.161364, 5.603242, 0.763939], [1.78578, 7.256699, 1.624019], [1.822332, 4.817236, 2.446767], [7.159695, 6.391089, 3.051039], [7.155166, 3.926124, 4.195264], [3.567767, 6.478196, 13.004405], [1.779895, 8.064657, 12.485121], [1.780442, 5.632115, 11.58303], [3.569691, 7.272602, 10.740003], [7.14686, 4.854248, 9.998772], [1.777956, 6.461528, 9.179369], [3.572066, 8.060909, 8.365262], [7.149359, 5.640637, 7.619968], [1.774299, 7.282117, 6.763447], [1.81785, 4.843816, 5.928974], [7.15175, 6.413721, 5.33136]]}, "relaxed_by_dft_angstrom": {"symbols": ["Cu", "Cu", "Cu", "Cu", "Cu", "Cu", "Cu", "Cu", "Cu", "Cu", "Cu", "Cu", "Cu", "Cu", "Cu", "Cu", "Cu", "Cu", "Cu", "Cu", "Cu", "Cu", "Cu", "Cu", "Cu", "Cu", "Cu", "Cu", "Cu", "Cu", "Cu", "Cu", "Cu", "Cu", "Cu", "Cu", "Cu", "Cu", "Cu", "Cu", "Cu", "Cu", "Cu", "Cu", "Cu", "Cu", "Cu", "Cu", "Cu", "Cu", "Cu", "Cu", "Cu", "Cu", "Cu", "Cu", "Cu", "Cu", "Cu", "Cu", "Cu", "Cu", "Cu", "Cu", "Cu", "Cu", "Cu", "Cu", "Cu", "Cu", "Cu", "Cu", "Cu", "Cu", "Cu", "Cu", "Ta", "Cu", "Cu", "Cu", "Cu", "Cu", "Cu", "Cu", "Cu", "Cu", "Cu", "Cu"], "cell": [[7.1536, 0.0, 0.0], [0.0, 7.997968, 0.0], [1.758593, 0.866447, 18.300013]], "positions": [[3.563896, 0.937042, 14.141029], [5.344074, 2.501023, 15.264562], [3.55572, 4.089697, 15.804737], [3.551027, 1.66005, 16.689992], [5.344808, 3.301506, 17.523847], [7.161039, 0.032861, 0.019994], [1.795394, 1.607815, 0.774108], [3.582861, 3.251031, 1.57622], [3.581441, 0.78695, 2.454733], [1.842653, 2.399113, 3.051124], [1.812785, 7.981418, 4.190716], [5.356051, 2.4745, 13.008231], [3.568329, 4.062876, 12.467329], [3.570764, 1.627161, 11.591685], [5.362044, 3.269197, 10.750051], [1.778769, 0.853362, 10.00346], [3.571779, 2.450352, 9.195942], [5.360337, 4.057665, 8.389815], [1.786083, 1.638857, 7.620525], [3.57376, 3.276852, 6.817911], [3.57463, 0.809646, 5.920566], [1.83846, 2.421458, 5.350794], [5.348762, 4.934979, 14.135887], [7.133033, 6.509752, 15.261909], [5.345499, 8.094292, 15.822368], [5.34634, 5.65454, 16.675894], [7.141078, 7.315619, 17.529523], [1.796658, 4.020912, -0.03168], [3.584473, 5.622273, 0.739703], [5.379314, 7.254867, 1.621839], [5.341257, 4.817538, 2.420447], [3.583124, 6.401184, 3.052017], [3.578435, 4.007357, 4.191899], [7.147916, 6.468492, 13.002758], [5.356841, 8.059198, 12.481776], [5.357344, 5.633274, 11.586632], [7.146873, 7.273835, 10.741683], [3.572811, 4.85423, 10.004244], [5.365493, 6.465525, 9.181822], [7.149226, 8.064794, 8.346024], [3.573117, 5.659879, 7.642049], [5.372112, 7.280302, 6.763029], [5.332791, 4.845305, 5.950393], [3.573716, 6.425712, 5.332032], [7.138734, 0.938309, 14.144728], [1.770435, 2.498097, 15.252784], [7.136993, 4.090078, 15.79072], [7.139029, 1.662796, 16.68857], [1.766315, 3.301412, 17.512648], [3.584674, 0.028755, -0.001876], [5.372356, 1.606927, 0.775065], [7.158992, 3.247565, 1.584983], [7.158516, 0.84894, 2.531671], [5.320228, 2.399452, 3.051492], [5.343011, 7.982333, 4.19012], [1.781299, 2.472822, 12.999445], [7.144423, 4.060763, 12.470725], [7.1443, 1.621971, 11.601881], [1.779112, 3.269625, 10.747187], [5.362919, 0.852739, 10.005142], [7.148656, 2.447743, 9.204629], [1.784521, 4.05889, 8.392058], [5.359826, 1.639147, 7.621982], [7.151718, 3.269471, 6.81059], [7.152144, 0.873789, 5.842104], [5.311841, 2.421711, 5.351583], [1.777357, 4.93522, 14.135571], [3.558205, 6.505839, 15.2644], [1.770351, 8.094402, 15.815469], [1.76705, 5.660033, 16.680393], [3.547726, 7.314318, 17.531598], [5.372644, 4.019187, -0.036092], [7.159776, 5.605926, 0.762746], [1.786478, 7.254263, 1.622415], [1.822062, 4.817544, 2.425287], [7.157887, 6.398843, 3.04976], [7.155194, 3.933821, 4.198891], [3.56568, 6.473504, 13.003702], [1.778903, 8.059844, 12.474333], [1.780727, 5.629023, 11.582205], [3.570387, 7.27264, 10.740781], [7.145453, 4.857163, 10.00115], [1.777141, 6.464226, 9.183113], [3.572345, 8.063192, 8.3646], [7.149759, 5.643366, 7.622662], [1.775531, 7.279582, 6.764787], [1.817019, 4.845155, 5.952799], [7.151573, 6.418969, 5.333303]]}}, {"cell": "Σ5(210) tilt boundary with one Ta", "site": "in place of one Cu, 0.1 Å from site 4, 12 neighbours at 2.54–2.66 Å and the next at 3.33", "energy_from_the_grain_eV": -0.349, "dft_version": "0.2.0", "k_mesh": [5, 4, 2], "energy_eV": -586853.4906085989, "stress_GPa": [[0.7123, -0.0072, -0.0661], [-0.0072, 1.1086, -0.0099], [-0.0661, -0.0099, -0.7832]], "total_site_moment_bohr_magnetons": 0.0, "start_made_by": "relaxation in the learned potential PET-OMat", "start_angstrom": {"symbols": ["Cu", "Cu", "Cu", "Cu", "Cu", "Cu", "Cu", "Cu", "Cu", "Cu", "Cu", "Cu", "Cu", "Cu", "Cu", "Cu", "Cu", "Cu", "Cu", "Cu", "Cu", "Cu", "Cu", "Cu", "Cu", "Cu", "Cu", "Cu", "Cu", "Cu", "Cu", "Cu", "Cu", "Cu", "Cu", "Cu", "Cu", "Cu", "Cu", "Cu", "Cu", "Cu", "Cu", "Cu", "Cu", "Cu", "Cu", "Cu", "Cu", "Cu", "Cu", "Cu", "Cu", "Cu", "Cu", "Cu", "Cu", "Cu", "Cu", "Cu", "Cu", "Cu", "Cu", "Cu", "Cu", "Cu", "Cu", "Cu", "Cu", "Cu", "Cu", "Cu", "Cu", "Ta", "Cu", "Cu", "Cu", "Cu", "Cu", "Cu", "Cu", "Cu", "Cu", "Cu", "Cu", "Cu", "Cu", "Cu"], "cell": [[7.1536, 0.0, 0.0], [0.0, 7.997968, 0.0], [1.758593, 0.866447, 18.300013]], "positions": [[3.563179, 0.946878, 14.126427], [5.331424, 2.523639, 15.251724], [3.558481, 4.110455, 15.815597], [3.557865, 1.657763, 16.677175], [5.342962, 3.313043, 17.523711], [7.140274, 0.032518, -0.020876], [1.797383, 1.628145, 0.748213], [3.567519, 3.219174, 1.623866], [3.651904, 0.797512, 2.578627], [1.796021, 2.29922, 3.062933], [1.788579, 7.938757, 4.255037], [5.357107, 2.479145, 12.990391], [3.567524, 4.066263, 12.473491], [3.567594, 1.636005, 11.571804], [5.357621, 3.277393, 10.728582], [1.781113, 0.861968, 9.983843], [3.56878, 2.466661, 9.168177], [5.359684, 4.069163, 8.350748], [1.783449, 1.65594, 7.602203], [3.57582, 3.299571, 6.762288], [3.566339, 0.866711, 5.89359], [1.785201, 2.460313, 5.331007], [5.34493, 4.949714, 14.128623], [7.134691, 6.511425, 15.2527], [5.349887, 8.100397, 15.773526], [5.347473, 5.664037, 16.676867], [7.133761, 7.305093, 17.513895], [1.79754, 4.047621, 0.006363], [3.611033, 5.573633, 0.775709], [5.374171, 7.239598, 1.600743], [5.371844, 4.736993, 2.432072], [3.694708, 6.32635, 3.118201], [3.590295, 3.943238, 4.205033], [7.14391, 6.482485, 12.992823], [5.355992, 8.068662, 12.466723], [5.358773, 5.631143, 11.575867], [7.144989, 7.277307, 10.732902], [3.570208, 4.856751, 9.993863], [5.358798, 6.459813, 9.178309], [7.145314, 8.068778, 8.3635], [3.571015, 5.645959, 7.622369], [5.361017, 7.289136, 6.784656], [5.362565, 4.865596, 5.852621], [3.562525, 6.456625, 5.373118], [7.140351, 0.955327, 14.123477], [1.784066, 2.523273, 15.252443], [7.135122, 4.100008, 15.776191], [7.133601, 1.678079, 16.655849], [1.770013, 3.312852, 17.523949], [3.608849, 0.032401, -0.019568], [5.374018, 1.610229, 0.783006], [7.177738, 3.218585, 1.624187], [7.091754, 0.797636, 2.580873], [5.371916, 2.424154, 3.078281], [5.367224, 7.980677, 4.261725], [1.778309, 2.479016, 12.991033], [7.143589, 4.068704, 12.479169], [7.145788, 1.636949, 11.569251], [1.780744, 3.277755, 10.729616], [5.358542, 0.862951, 9.988344], [7.149012, 2.466912, 9.166975], [1.782827, 4.068636, 8.35214], [5.359915, 1.655111, 7.612737], [7.146593, 3.299818, 6.762088], [7.158247, 0.867391, 5.894481], [5.361964, 2.435618, 5.342432], [1.781719, 4.949329, 14.12901], [3.557446, 6.508784, 15.239724], [1.76702, 8.100674, 15.773955], [1.76703, 5.663419, 16.676856], [3.556615, 7.310342, 17.50687], [5.374344, 3.988603, -0.035485], [7.136304, 5.572473, 0.77585], [1.795958, 7.226606, 1.699428], [1.794454, 4.755986, 2.594988], [7.050196, 6.325354, 3.118951], [7.143103, 3.944287, 4.205562], [3.568173, 6.479744, 12.980486], [1.778319, 8.068016, 12.464689], [1.777779, 5.629577, 11.579568], [3.570357, 7.27949, 10.728995], [7.14599, 4.855832, 9.994884], [1.781829, 6.458653, 9.188218], [3.574418, 8.069103, 8.362393], [7.148842, 5.646126, 7.623611], [1.784313, 7.288714, 6.807718], [1.785569, 4.856948, 5.863366], [7.160985, 6.456934, 5.374361]]}, "relaxed_by_dft_angstrom": {"symbols": ["Cu", "Cu", "Cu", "Cu", "Cu", "Cu", "Cu", "Cu", "Cu", "Cu", "Cu", "Cu", "Cu", "Cu", "Cu", "Cu", "Cu", "Cu", "Cu", "Cu", "Cu", "Cu", "Cu", "Cu", "Cu", "Cu", "Cu", "Cu", "Cu", "Cu", "Cu", "Cu", "Cu", "Cu", "Cu", "Cu", "Cu", "Cu", "Cu", "Cu", "Cu", "Cu", "Cu", "Cu", "Cu", "Cu", "Cu", "Cu", "Cu", "Cu", "Cu", "Cu", "Cu", "Cu", "Cu", "Cu", "Cu", "Cu", "Cu", "Cu", "Cu", "Cu", "Cu", "Cu", "Cu", "Cu", "Cu", "Cu", "Cu", "Cu", "Cu", "Cu", "Cu", "Ta", "Cu", "Cu", "Cu", "Cu", "Cu", "Cu", "Cu", "Cu", "Cu", "Cu", "Cu", "Cu", "Cu", "Cu"], "cell": [[7.1536, 0.0, 0.0], [0.0, 7.997968, 0.0], [1.758593, 0.866447, 18.300013]], "positions": [[3.564596, 0.937366, 14.130306], [5.32934, 2.521369, 15.248836], [3.558753, 4.109839, 15.834209], [3.556546, 1.660615, 16.675344], [5.346401, 3.313755, 17.524667], [7.13215, 0.035175, -0.030561], [1.795738, 1.639316, 0.736875], [3.571356, 3.219192, 1.626877], [3.66777, 0.802313, 2.565329], [1.796163, 2.278297, 3.059012], [1.79083, 7.935029, 4.264983], [5.355215, 2.473464, 12.99108], [3.567835, 4.06124, 12.464052], [3.568562, 1.633624, 11.571667], [5.357991, 3.272773, 10.725042], [1.779928, 0.861923, 9.985728], [3.567795, 2.466638, 9.167176], [5.36057, 4.071807, 8.345462], [1.783357, 1.658949, 7.597861], [3.570644, 3.306716, 6.761761], [3.568887, 0.871887, 5.905558], [1.786922, 2.46537, 5.322989], [5.343129, 4.940397, 14.134196], [7.134198, 6.505488, 15.245026], [5.3508, 8.095089, 15.789431], [5.348321, 5.66766, 16.678848], [7.13471, 7.303436, 17.51078], [1.79706, 4.055456, 0.006833], [3.61047, 5.575099, 0.776384], [5.37473, 7.231016, 1.602582], [5.371954, 4.7461, 2.432351], [3.68771, 6.324748, 3.12411], [3.584269, 3.95337, 4.204462], [7.144673, 6.475768, 12.98852], [5.355425, 8.063031, 12.449774], [5.357398, 5.624432, 11.582047], [7.146344, 7.272673, 10.729472], [3.570338, 4.855138, 9.993739], [5.359557, 6.45833, 9.182416], [7.147054, 8.070848, 8.358525], [3.569682, 5.651666, 7.62519], [5.359648, 7.291585, 6.790745], [5.362944, 4.872498, 5.861921], [3.567252, 6.459737, 5.374071], [7.139024, 0.941147, 14.123853], [1.78686, 2.521606, 15.246614], [7.135025, 4.098656, 15.795012], [7.134671, 1.680294, 16.64615], [1.767451, 3.314071, 17.52284], [3.616303, 0.03415, -0.027621], [5.374469, 1.61027, 0.788147], [7.173845, 3.217183, 1.62637], [7.074731, 0.801824, 2.573556], [5.37095, 2.435075, 3.08996], [5.363951, 7.974599, 4.262057], [1.780147, 2.472433, 12.989452], [7.143606, 4.061387, 12.472081], [7.145066, 1.633646, 11.5722], [1.780531, 3.274691, 10.727774], [5.359572, 0.861514, 9.985306], [7.149801, 2.466654, 9.165375], [1.782493, 4.070422, 8.350194], [5.359859, 1.661037, 7.611285], [7.151555, 3.305393, 6.75859], [7.154693, 0.874767, 5.899374], [5.359661, 2.446971, 5.347231], [1.783032, 4.942416, 14.13365], [3.558434, 6.504842, 15.233544], [1.766703, 8.093705, 15.781555], [1.766699, 5.667053, 16.677647], [3.555337, 7.314748, 17.499719], [5.374622, 3.99324, -0.031175], [7.136615, 5.573539, 0.777743], [1.794222, 7.242262, 1.69748], [1.794983, 4.74518, 2.578443], [7.057429, 6.322908, 3.127297], [7.149271, 3.951736, 4.203151], [3.56846, 6.477448, 12.980951], [1.779806, 8.06221, 12.454814], [1.779679, 5.623807, 11.584148], [3.569588, 7.274459, 10.728284], [7.146284, 4.854318, 9.998058], [1.781833, 6.458873, 9.191139], [3.572284, 8.071219, 8.3643], [7.151382, 5.65011, 7.627043], [1.785435, 7.291429, 6.80708], [1.784917, 4.866685, 5.867679], [7.155918, 6.463468, 5.377693]]}}, {"cell": "clean Σ9(221) tilt boundary", "dft_version": "0.2.0", "k_mesh": [4, 4, 2], "energy_eV": -636592.3994712739, "stress_GPa": [[0.9708, -0.0, -0.0], [-0.0, -0.3315, -0.0619], [-0.0, -0.0619, -0.0917]], "total_site_moment_bohr_magnetons": 0.0, "start_made_by": "relaxation in the learned potential PET-OMat", "start_angstrom": {"symbols": ["Cu", "Cu", "Cu", "Cu", "Cu", "Cu", "Cu", "Cu", "Cu", "Cu", "Cu", "Cu", "Cu", "Cu", "Cu", "Cu", "Cu", "Cu", "Cu", "Cu", "Cu", "Cu", "Cu", "Cu", "Cu", "Cu", "Cu", "Cu", "Cu", "Cu", "Cu", "Cu", "Cu", "Cu", "Cu", "Cu", "Cu", "Cu", "Cu", "Cu", "Cu", "Cu", "Cu", "Cu", "Cu", "Cu", "Cu", "Cu", "Cu", "Cu", "Cu", "Cu", "Cu", "Cu", "Cu", "Cu", "Cu", "Cu", "Cu", "Cu", "Cu", "Cu", "Cu", "Cu", "Cu", "Cu", "Cu", "Cu", "Cu", "Cu", "Cu", "Cu", "Cu", "Cu", "Cu", "Cu", "Cu", "Cu", "Cu", "Cu", "Cu", "Cu", "Cu", "Cu", "Cu", "Cu", "Cu", "Cu", "Cu", "Cu", "Cu", "Cu", "Cu", "Cu", "Cu", "Cu"], "cell": [[7.587539, -0.0, -0.0], [-0.0, 7.587539, -0.0], [-0.0, 2.402721, 19.598203]], "positions": [[5.68812, 9.375625, 15.15162], [6.95271, 3.921961, 15.783178], [5.68812, 6.052104, 16.300645], [6.95271, 8.132839, 16.919518], [5.68812, 2.650113, 17.546011], [6.95271, 4.77967, 18.116128], [5.68812, 6.873918, 18.711357], [6.95271, 8.972831, 19.317715], [0.629761, 1.107482, 0.306869], [1.894351, 3.206395, 0.913228], [0.629761, 5.300643, 1.508456], [1.894351, 7.430201, 2.078573], [0.629761, 1.947474, 2.705067], [1.894351, 4.02821, 3.323939], [0.629761, 6.158352, 3.841406], [1.894351, 0.704688, 4.472964], [6.95271, 7.332763, 14.467547], [6.95271, 3.095107, 13.490438], [5.68812, 5.159107, 13.942937], [0.629761, 6.926762, 12.363475], [6.95271, 8.973816, 11.868933], [0.629761, 3.618457, 11.425226], [6.95271, 5.651525, 10.679329], [0.629761, 7.741264, 10.023437], [6.95271, 2.33905, 9.601147], [0.629761, 4.428788, 8.945255], [6.95271, 6.461857, 8.199358], [0.629761, 1.106497, 7.755652], [6.95271, 3.153552, 7.26111], [1.894351, 4.921206, 5.681647], [0.629761, 6.985206, 6.134146], [0.629761, 2.74755, 5.157038], [0.629761, 9.375625, 15.15162], [1.894351, 3.921961, 15.783178], [0.629761, 6.052104, 16.300645], [1.894351, 8.132839, 16.919518], [0.629761, 2.650113, 17.546011], [1.894351, 4.77967, 18.116128], [0.629761, 6.873918, 18.711357], [1.894351, 8.972831, 19.317715], [3.15894, 1.107482, 0.306869], [4.42353, 3.206395, 0.913228], [3.15894, 5.300643, 1.508456], [4.42353, 7.430201, 2.078573], [3.15894, 1.947474, 2.705067], [4.42353, 4.02821, 3.323939], [3.15894, 6.158352, 3.841406], [4.42353, 0.704688, 4.472964], [1.894351, 7.332763, 14.467547], [1.894351, 3.095107, 13.490438], [0.629761, 5.159107, 13.942937], [3.15894, 6.926762, 12.363475], [1.894351, 8.973816, 11.868933], [3.15894, 3.618457, 11.425226], [1.894351, 5.651525, 10.679329], [3.15894, 7.741264, 10.023437], [1.894351, 2.33905, 9.601147], [3.15894, 4.428788, 8.945255], [1.894351, 6.461857, 8.199358], [3.15894, 1.106497, 7.755652], [1.894351, 3.153552, 7.26111], [4.42353, 4.921206, 5.681647], [3.15894, 6.985206, 6.134146], [3.15894, 2.74755, 5.157038], [3.15894, 9.375625, 15.15162], [4.42353, 3.921961, 15.783178], [3.15894, 6.052104, 16.300645], [4.42353, 8.132839, 16.919518], [3.15894, 2.650113, 17.546011], [4.42353, 4.77967, 18.116128], [3.15894, 6.873918, 18.711357], [4.42353, 8.972831, 19.317715], [5.68812, 1.107482, 0.306869], [6.95271, 3.206395, 0.913228], [5.68812, 5.300643, 1.508456], [6.95271, 7.430201, 2.078573], [5.68812, 1.947474, 2.705067], [6.95271, 4.02821, 3.323939], [5.68812, 6.158352, 3.841406], [6.95271, 0.704688, 4.472964], [4.42353, 7.332763, 14.467547], [4.42353, 3.095107, 13.490438], [3.15894, 5.159107, 13.942937], [5.68812, 6.926762, 12.363475], [4.42353, 8.973816, 11.868933], [5.68812, 3.618457, 11.425226], [4.42353, 5.651525, 10.679329], [5.68812, 7.741264, 10.023437], [4.42353, 2.33905, 9.601147], [5.68812, 4.428788, 8.945255], [4.42353, 6.461857, 8.199358], [5.68812, 1.106497, 7.755652], [4.42353, 3.153552, 7.26111], [6.95271, 4.921206, 5.681647], [5.68812, 6.985206, 6.134146], [5.68812, 2.74755, 5.157038]]}, "relaxed_by_dft_angstrom": {"symbols": ["Cu", "Cu", "Cu", "Cu", "Cu", "Cu", "Cu", "Cu", "Cu", "Cu", "Cu", "Cu", "Cu", "Cu", "Cu", "Cu", "Cu", "Cu", "Cu", "Cu", "Cu", "Cu", "Cu", "Cu", "Cu", "Cu", "Cu", "Cu", "Cu", "Cu", "Cu", "Cu", "Cu", "Cu", "Cu", "Cu", "Cu", "Cu", "Cu", "Cu", "Cu", "Cu", "Cu", "Cu", "Cu", "Cu", "Cu", "Cu", "Cu", "Cu", "Cu", "Cu", "Cu", "Cu", "Cu", "Cu", "Cu", "Cu", "Cu", "Cu", "Cu", "Cu", "Cu", "Cu", "Cu", "Cu", "Cu", "Cu", "Cu", "Cu", "Cu", "Cu", "Cu", "Cu", "Cu", "Cu", "Cu", "Cu", "Cu", "Cu", "Cu", "Cu", "Cu", "Cu", "Cu", "Cu", "Cu", "Cu", "Cu", "Cu", "Cu", "Cu", "Cu", "Cu", "Cu", "Cu"], "cell": [[7.587539, 0.0, 0.0], [0.0, 7.587539, 0.0], [0.0, 2.402721, 19.598203]], "positions": [[5.68812, 9.375625, 15.15162], [6.95271, 3.921961, 15.783178], [5.68812, 6.052104, 16.300645], [6.95271, 8.132839, 16.919518], [5.68812, 2.650113, 17.546011], [6.95271, 4.77967, 18.116128], [5.68812, 6.873918, 18.711357], [6.95271, 8.972831, 19.317715], [0.629761, 1.107482, 0.306869], [1.894351, 3.206395, 0.913228], [0.629761, 5.300643, 1.508456], [1.894351, 7.430201, 2.078573], [0.629761, 1.947474, 2.705067], [1.894351, 4.02821, 3.323939], [0.629761, 6.158352, 3.841406], [1.894351, 0.704688, 4.472964], [6.95271, 7.332763, 14.467547], [6.95271, 3.095107, 13.490438], [5.68812, 5.159107, 13.942937], [0.629761, 6.926762, 12.363475], [6.95271, 8.973816, 11.868933], [0.629761, 3.618457, 11.425226], [6.95271, 5.651525, 10.679329], [0.629761, 7.741264, 10.023437], [6.95271, 2.33905, 9.601147], [0.629761, 4.428788, 8.945255], [6.95271, 6.461857, 8.199358], [0.629761, 1.106497, 7.755652], [6.95271, 3.153552, 7.26111], [1.894351, 4.921206, 5.681647], [0.629761, 6.985206, 6.134146], [0.629761, 2.74755, 5.157038], [0.629761, 9.375625, 15.15162], [1.894351, 3.921961, 15.783178], [0.629761, 6.052104, 16.300645], [1.894351, 8.132839, 16.919518], [0.629761, 2.650113, 17.546011], [1.894351, 4.77967, 18.116128], [0.629761, 6.873918, 18.711357], [1.894351, 8.972831, 19.317715], [3.15894, 1.107482, 0.306869], [4.42353, 3.206395, 0.913228], [3.15894, 5.300643, 1.508456], [4.42353, 7.430201, 2.078573], [3.15894, 1.947474, 2.705067], [4.42353, 4.02821, 3.323939], [3.15894, 6.158352, 3.841406], [4.42353, 0.704688, 4.472964], [1.894351, 7.332763, 14.467547], [1.894351, 3.095107, 13.490438], [0.629761, 5.159107, 13.942937], [3.15894, 6.926762, 12.363475], [1.894351, 8.973816, 11.868933], [3.15894, 3.618457, 11.425226], [1.894351, 5.651525, 10.679329], [3.15894, 7.741264, 10.023437], [1.894351, 2.33905, 9.601147], [3.15894, 4.428788, 8.945255], [1.894351, 6.461857, 8.199358], [3.15894, 1.106497, 7.755652], [1.894351, 3.153552, 7.26111], [4.42353, 4.921206, 5.681647], [3.15894, 6.985206, 6.134146], [3.15894, 2.74755, 5.157038], [3.15894, 9.375625, 15.15162], [4.42353, 3.921961, 15.783178], [3.15894, 6.052104, 16.300645], [4.42353, 8.132839, 16.919518], [3.15894, 2.650113, 17.546011], [4.42353, 4.77967, 18.116128], [3.15894, 6.873918, 18.711357], [4.42353, 8.972831, 19.317715], [5.68812, 1.107482, 0.306869], [6.95271, 3.206395, 0.913228], [5.68812, 5.300643, 1.508456], [6.95271, 7.430201, 2.078573], [5.68812, 1.947474, 2.705067], [6.95271, 4.02821, 3.323939], [5.68812, 6.158352, 3.841406], [6.95271, 0.704688, 4.472964], [4.42353, 7.332763, 14.467547], [4.42353, 3.095107, 13.490438], [3.15894, 5.159107, 13.942937], [5.68812, 6.926762, 12.363475], [4.42353, 8.973816, 11.868933], [5.68812, 3.618457, 11.425226], [4.42353, 5.651525, 10.679329], [5.68812, 7.741264, 10.023437], [4.42353, 2.33905, 9.601147], [5.68812, 4.428788, 8.945255], [4.42353, 6.461857, 8.199358], [5.68812, 1.106497, 7.755652], [4.42353, 3.153552, 7.26111], [6.95271, 4.921206, 5.681647], [5.68812, 6.985206, 6.134146], [5.68812, 2.74755, 5.157038]]}}, {"cell": "Σ9(221) tilt boundary with one Ta", "site": "in place of one Cu, 0.4 Å from site 4, with like sites only 2.53 Å apart, 11 neighbours at 2.45–2.82 Å and the next at 3.11", "energy_from_the_grain_eV": -0.282, "dft_version": "0.2.0", "k_mesh": [4, 4, 2], "energy_eV": -639904.6096675112, "stress_GPa": [[0.2089, -0.0, -0.0], [-0.0, -1.0123, 0.1735], [-0.0, 0.1735, -0.9889]], "total_site_moment_bohr_magnetons": 0.0, "start_made_by": "relaxation in the learned potential PET-OMat", "start_angstrom": {"symbols": ["Cu", "Cu", "Cu", "Cu", "Cu", "Cu", "Cu", "Cu", "Cu", "Cu", "Cu", "Cu", "Cu", "Cu", "Cu", "Cu", "Cu", "Cu", "Cu", "Cu", "Cu", "Cu", "Cu", "Cu", "Cu", "Cu", "Cu", "Cu", "Cu", "Cu", "Cu", "Cu", "Cu", "Cu", "Cu", "Cu", "Cu", "Cu", "Cu", "Cu", "Cu", "Cu", "Cu", "Cu", "Cu", "Cu", "Cu", "Cu", "Cu", "Cu", "Cu", "Cu", "Cu", "Cu", "Cu", "Cu", "Cu", "Cu", "Cu", "Cu", "Cu", "Ta", "Cu", "Cu", "Cu", "Cu", "Cu", "Cu", "Cu", "Cu", "Cu", "Cu", "Cu", "Cu", "Cu", "Cu", "Cu", "Cu", "Cu", "Cu", "Cu", "Cu", "Cu", "Cu", "Cu", "Cu", "Cu", "Cu", "Cu", "Cu", "Cu", "Cu", "Cu", "Cu", "Cu", "Cu"], "cell": [[7.587539, 0.0, 0.0], [0.0, 7.587539, 0.0], [0.0, 2.402721, 19.598203]], "positions": [[5.688353, 9.38155, 15.151497], [6.95619, 3.925059, 15.798767], [5.688754, 6.074835, 16.304746], [6.953065, 8.147629, 16.911639], [5.689589, 2.662568, 17.551995], [6.952817, 4.80369, 18.11121], [5.688101, 6.900899, 18.708647], [6.953222, 8.989966, 19.313788], [0.630705, 1.136008, 0.28887], [1.897578, 3.243506, 0.897146], [0.630705, 5.32489, 1.503641], [1.896951, 7.454554, 2.055694], [0.630705, 1.996119, 2.660406], [1.894669, 4.064085, 3.325602], [0.630705, 6.185743, 3.822595], [1.880629, 0.742232, 4.392932], [6.956198, 7.346075, 14.43834], [6.953749, 3.100044, 13.501437], [5.690781, 5.151367, 13.997983], [0.630705, 6.849099, 12.326005], [6.959929, 8.930171, 11.928498], [0.630705, 3.608032, 11.445584], [6.94818, 5.5926, 10.611612], [0.630705, 7.707646, 10.02701], [6.958379, 2.345042, 9.651684], [0.630705, 4.370546, 8.896199], [6.963454, 6.410676, 8.163084], [0.630705, 1.104157, 7.807348], [6.93631, 3.102063, 7.221209], [1.866451, 4.972447, 5.708299], [0.630705, 7.080201, 6.100233], [0.630705, 2.770151, 5.126001], [0.630705, 9.379755, 15.152238], [1.892758, 3.925059, 15.798767], [0.630705, 6.071198, 16.290797], [1.895883, 8.147629, 16.911639], [0.630705, 2.660496, 17.548322], [1.896131, 4.80369, 18.11121], [0.630705, 6.897986, 18.699169], [1.895727, 8.989966, 19.313788], [3.161071, 1.134602, 0.29933], [4.424474, 3.244846, 0.903154], [3.161071, 5.327453, 1.518703], [4.424474, 7.450218, 2.072356], [3.163372, 1.992696, 2.671758], [4.424474, 4.076825, 3.368131], [3.163951, 6.180593, 3.879923], [4.424474, 0.747004, 4.417995], [1.892751, 7.346075, 14.43834], [1.895199, 3.100044, 13.501437], [0.630705, 5.155252, 13.964186], [3.153975, 6.827908, 12.359194], [1.889019, 8.930171, 11.928498], [3.159368, 3.601896, 11.442753], [1.900768, 5.5926, 10.611612], [3.155142, 7.708516, 10.116301], [1.89057, 2.345042, 9.651684], [3.193317, 4.393928, 8.840453], [1.885494, 6.410676, 8.163084], [3.097872, 1.03916, 7.929861], [1.912638, 3.102063, 7.221209], [4.424474, 4.95979, 5.989724], [3.119303, 7.155246, 6.12716], [3.153127, 2.76605, 5.127427], [3.160595, 9.38155, 15.151497], [4.424474, 3.924554, 15.805725], [3.160194, 6.074835, 16.304746], [4.424474, 8.151041, 16.91705], [3.159359, 2.662568, 17.551995], [4.424474, 4.802792, 18.115155], [3.160848, 6.900899, 18.708647], [4.424474, 8.992551, 19.321025], [5.687877, 1.134602, 0.29933], [6.95137, 3.243506, 0.897146], [5.687878, 5.327453, 1.518703], [6.951997, 7.454554, 2.055694], [5.685576, 1.992696, 2.671758], [6.95428, 4.064085, 3.325602], [5.684998, 6.180593, 3.879923], [6.96832, 0.742232, 4.392932], [4.424474, 7.343942, 14.445723], [4.424474, 3.115486, 13.505889], [3.158168, 5.151367, 13.997983], [5.694974, 6.827908, 12.359194], [4.424474, 8.915525, 11.984323], [5.689581, 3.601896, 11.442753], [4.424474, 5.594179, 10.632369], [5.693806, 7.708516, 10.116301], [4.424474, 2.300461, 9.697582], [5.655632, 4.393928, 8.840453], [4.424474, 6.505121, 8.207775], [5.751076, 1.03916, 7.929861], [4.424474, 2.869291, 7.288896], [6.982497, 4.972447, 5.708299], [5.729645, 7.155246, 6.12716], [5.695822, 2.76605, 5.127427]]}, "relaxed_by_dft_angstrom": {"symbols": ["Cu", "Cu", "Cu", "Cu", "Cu", "Cu", "Cu", "Cu", "Cu", "Cu", "Cu", "Cu", "Cu", "Cu", "Cu", "Cu", "Cu", "Cu", "Cu", "Cu", "Cu", "Cu", "Cu", "Cu", "Cu", "Cu", "Cu", "Cu", "Cu", "Cu", "Cu", "Cu", "Cu", "Cu", "Cu", "Cu", "Cu", "Cu", "Cu", "Cu", "Cu", "Cu", "Cu", "Cu", "Cu", "Cu", "Cu", "Cu", "Cu", "Cu", "Cu", "Cu", "Cu", "Cu", "Cu", "Cu", "Cu", "Cu", "Cu", "Cu", "Cu", "Ta", "Cu", "Cu", "Cu", "Cu", "Cu", "Cu", "Cu", "Cu", "Cu", "Cu", "Cu", "Cu", "Cu", "Cu", "Cu", "Cu", "Cu", "Cu", "Cu", "Cu", "Cu", "Cu", "Cu", "Cu", "Cu", "Cu", "Cu", "Cu", "Cu", "Cu", "Cu", "Cu", "Cu", "Cu"], "cell": [[7.587539, 0.0, 0.0], [0.0, 7.587539, 0.0], [0.0, 2.402721, 19.598203]], "positions": [[5.688267, 9.387839, 15.15099], [6.95863, 3.926931, 15.797051], [5.688454, 6.075413, 16.310678], [6.951933, 8.149909, 16.909997], [5.691357, 2.664581, 17.551131], [6.952055, 4.804512, 18.114359], [5.686657, 6.90227, 18.710684], [6.950786, 8.989725, 19.313965], [0.630705, 1.131893, 0.284745], [1.895799, 3.242431, 0.90007], [0.630705, 5.327295, 1.494505], [1.898879, 7.456978, 2.055916], [0.630705, 1.991001, 2.659242], [1.894393, 4.065039, 3.317305], [0.630705, 6.18761, 3.812808], [1.882315, 0.738191, 4.39199], [6.956092, 7.345066, 14.445492], [6.955774, 3.104732, 13.496745], [5.690964, 5.155595, 14.009758], [0.630705, 6.860311, 12.323471], [6.961131, 8.936376, 11.915938], [0.630705, 3.599305, 11.42806], [6.949414, 5.59369, 10.611142], [0.630705, 7.707223, 10.013237], [6.9587, 2.340223, 9.64142], [0.630705, 4.365106, 8.900252], [6.961776, 6.398811, 8.162066], [0.630705, 1.10789, 7.796065], [6.928449, 3.114937, 7.217631], [1.861915, 4.966058, 5.670478], [0.630705, 7.074321, 6.097592], [0.630705, 2.76612, 5.119523], [0.630705, 9.384665, 15.154831], [1.890319, 3.926931, 15.797051], [0.630705, 6.07011, 16.289907], [1.897015, 8.149909, 16.909997], [0.630705, 2.658712, 17.546722], [1.896893, 4.804512, 18.114359], [0.630705, 6.897779, 18.694514], [1.898162, 8.989725, 19.313965], [3.162401, 1.135892, 0.302603], [4.424474, 3.247032, 0.90629], [3.161454, 5.327362, 1.521044], [4.424474, 7.447734, 2.080321], [3.1656, 1.993422, 2.674799], [4.424474, 4.082373, 3.369694], [3.166736, 6.184567, 3.88609], [4.424474, 0.750329, 4.427119], [1.892857, 7.345066, 14.445492], [1.893174, 3.104732, 13.496745], [0.630705, 5.162039, 13.961967], [3.151259, 6.830131, 12.363572], [1.887817, 8.936376, 11.915938], [3.15667, 3.596238, 11.431104], [1.899534, 5.59369, 10.611142], [3.154327, 7.706807, 10.120972], [1.890249, 2.340223, 9.64142], [3.198895, 4.388821, 8.851952], [1.887173, 6.398811, 8.162066], [3.092319, 1.03116, 7.934336], [1.920499, 3.114937, 7.217631], [4.424474, 4.952243, 6.049131], [3.112285, 7.153331, 6.132133], [3.151671, 2.771905, 5.120811], [3.160682, 9.387839, 15.15099], [4.424474, 3.922965, 15.802819], [3.160495, 6.075413, 16.310678], [4.424474, 8.156586, 16.917271], [3.157591, 2.664581, 17.551131], [4.424474, 4.800897, 18.115488], [3.162291, 6.90227, 18.710684], [4.424474, 8.99632, 19.322641], [5.686548, 1.135892, 0.302603], [6.95315, 3.242431, 0.90007], [5.687494, 5.327362, 1.521044], [6.95007, 7.456978, 2.055916], [5.683348, 1.993422, 2.674799], [6.954555, 4.065039, 3.317305], [5.682212, 6.184567, 3.88609], [6.966633, 0.738191, 4.39199], [4.424474, 7.343939, 14.453457], [4.424474, 3.124745, 13.498471], [3.157985, 5.155595, 14.009758], [5.697689, 6.830131, 12.363572], [4.424474, 8.918163, 11.986908], [5.692279, 3.596238, 11.431104], [4.424474, 5.594834, 10.639765], [5.694621, 7.706807, 10.120972], [4.424474, 2.287242, 9.699781], [5.650053, 4.388821, 8.851952], [4.424474, 6.511988, 8.231524], [5.756629, 1.03116, 7.934336], [4.424474, 2.842457, 7.302256], [6.987033, 4.966058, 5.670478], [5.736663, 7.153331, 6.132133], [5.697277, 2.771905, 5.120811]]}}, {"cell": "Σ9(221) tilt boundary with one Ta", "site": "in place of one Cu, 0.4 Å from site 3, with like sites only 2.53 Å apart, 11 neighbours at 2.44–2.79 Å and the next at 3.12", "energy_from_the_grain_eV": -0.267, "dft_version": "0.2.0", "k_mesh": [4, 4, 2], "energy_eV": -639904.5972413684, "stress_GPa": [[0.2371, -0.0, -0.0], [-0.0, -1.2062, -0.2824], [-0.0, -0.2824, -0.9013]], "total_site_moment_bohr_magnetons": 0.0, "start_made_by": "relaxation in the learned potential PET-OMat", "start_angstrom": {"symbols": ["Cu", "Cu", "Cu", "Cu", "Cu", "Cu", "Cu", "Cu", "Cu", "Cu", "Cu", "Cu", "Cu", "Cu", "Cu", "Cu", "Cu", "Cu", "Cu", "Cu", "Cu", "Cu", "Cu", "Cu", "Cu", "Cu", "Cu", "Cu", "Cu", "Cu", "Cu", "Cu", "Cu", "Cu", "Cu", "Cu", "Cu", "Cu", "Cu", "Cu", "Cu", "Cu", "Cu", "Cu", "Cu", "Cu", "Cu", "Cu", "Cu", "Cu", "Cu", "Cu", "Cu", "Cu", "Cu", "Cu", "Cu", "Cu", "Cu", "Cu", "Cu", "Cu", "Cu", "Cu", "Cu", "Cu", "Cu", "Cu", "Cu", "Cu", "Cu", "Cu", "Cu", "Cu", "Cu", "Cu", "Cu", "Cu", "Cu", "Cu", "Cu", "Cu", "Cu", "Cu", "Ta", "Cu", "Cu", "Cu", "Cu", "Cu", "Cu", "Cu", "Cu", "Cu", "Cu", "Cu"], "cell": [[7.587539, 0.0, 0.0], [0.0, 7.587539, 0.0], [0.0, 2.402721, 19.598203]], "positions": [[5.657945, 9.417738, 15.090825], [6.960487, 3.928629, 15.817161], [5.694001, 6.108298, 16.374714], [6.951188, 8.188443, 16.894268], [5.691431, 2.675744, 17.562986], [6.959615, 4.811013, 18.134628], [5.690953, 6.923959, 18.726818], [6.955123, 9.003585, 19.324678], [0.630705, 1.1325, 0.320299], [1.894328, 3.241589, 0.912132], [0.630705, 5.331235, 1.506403], [1.895112, 7.452188, 2.091761], [0.630705, 1.975313, 2.69641], [1.894583, 4.063765, 3.317056], [0.630705, 6.170827, 3.850344], [1.894911, 0.729446, 4.471002], [6.965554, 7.412523, 14.409673], [6.933569, 3.132839, 13.465042], [5.746343, 5.233728, 14.125088], [0.630705, 6.792082, 12.303889], [6.984163, 8.901469, 11.916139], [0.630705, 3.599371, 11.407023], [6.965544, 5.585637, 10.558481], [0.630705, 7.701326, 10.015716], [6.956033, 2.301396, 9.621914], [0.630705, 4.352278, 8.84829], [6.952235, 6.41615, 8.167035], [0.630705, 1.055357, 7.791098], [6.948914, 3.051115, 7.212518], [1.895467, 4.925021, 5.723014], [0.630705, 7.000077, 6.117243], [0.630705, 2.7816, 5.111385], [0.630705, 9.435352, 15.140354], [1.888462, 3.928629, 15.817161], [0.630705, 6.106055, 16.290428], [1.897761, 8.188443, 16.894268], [0.630705, 2.675458, 17.563774], [1.889334, 4.811013, 18.134628], [0.630705, 6.915982, 18.697898], [1.893826, 9.003585, 19.324678], [3.157282, 1.134801, 0.325961], [4.424474, 3.245821, 0.928402], [3.159507, 5.335525, 1.517589], [4.424474, 7.45381, 2.094725], [3.15912, 1.976254, 2.701309], [4.424474, 4.065909, 3.326048], [3.15926, 6.174585, 3.860262], [4.424474, 0.72965, 4.471241], [1.883394, 7.412523, 14.409673], [1.91538, 3.132839, 13.465042], [0.630705, 5.163082, 13.995802], [3.119728, 6.717761, 12.33248], [1.864785, 8.901469, 11.916139], [3.156486, 3.592095, 11.401569], [1.883405, 5.585637, 10.558481], [3.166696, 7.711319, 10.083786], [1.892915, 2.301396, 9.621914], [3.165081, 4.352658, 8.85839], [1.896714, 6.41615, 8.167035], [3.159555, 1.048931, 7.822874], [1.900035, 3.051115, 7.212518], [4.424474, 4.927231, 5.73124], [3.161197, 7.010205, 6.130024], [3.159634, 2.782975, 5.110985], [3.191004, 9.417738, 15.090825], [4.424474, 3.972912, 15.872744], [3.154948, 6.108298, 16.374714], [4.424474, 8.187084, 16.911064], [3.157517, 2.675744, 17.562986], [4.424474, 4.815714, 18.171942], [3.157996, 6.923959, 18.726818], [4.424474, 9.009561, 19.330549], [5.691667, 1.134801, 0.325961], [6.95462, 3.241589, 0.912132], [5.689442, 5.335525, 1.517589], [6.953836, 7.452188, 2.091761], [5.689829, 1.976254, 2.701309], [6.954366, 4.063765, 3.317056], [5.689689, 6.174585, 3.860262], [6.954038, 0.729446, 4.471002], [4.424474, 7.335448, 14.442864], [4.424474, 3.373316, 13.541175], [3.102605, 5.233728, 14.125088], [5.729221, 6.717761, 12.33248], [4.424474, 8.912448, 12.205037], [5.692463, 3.592095, 11.401569], [4.424474, 5.580003, 10.581349], [5.682253, 7.711319, 10.083786], [4.424474, 2.279258, 9.659936], [5.683868, 4.352658, 8.85839], [4.424474, 6.425221, 8.184768], [5.689394, 1.048931, 7.822874], [4.424474, 3.045041, 7.215059], [6.953482, 4.925021, 5.723014], [5.687751, 7.010205, 6.130024], [5.689315, 2.782975, 5.110985]]}, "relaxed_by_dft_angstrom": {"symbols": ["Cu", "Cu", "Cu", "Cu", "Cu", "Cu", "Cu", "Cu", "Cu", "Cu", "Cu", "Cu", "Cu", "Cu", "Cu", "Cu", "Cu", "Cu", "Cu", "Cu", "Cu", "Cu", "Cu", "Cu", "Cu", "Cu", "Cu", "Cu", "Cu", "Cu", "Cu", "Cu", "Cu", "Cu", "Cu", "Cu", "Cu", "Cu", "Cu", "Cu", "Cu", "Cu", "Cu", "Cu", "Cu", "Cu", "Cu", "Cu", "Cu", "Cu", "Cu", "Cu", "Cu", "Cu", "Cu", "Cu", "Cu", "Cu", "Cu", "Cu", "Cu", "Cu", "Cu", "Cu", "Cu", "Cu", "Cu", "Cu", "Cu", "Cu", "Cu", "Cu", "Cu", "Cu", "Cu", "Cu", "Cu", "Cu", "Cu", "Cu", "Cu", "Cu", "Cu", "Cu", "Ta", "Cu", "Cu", "Cu", "Cu", "Cu", "Cu", "Cu", "Cu", "Cu", "Cu", "Cu"], "cell": [[7.587539, 0.0, 0.0], [0.0, 7.587539, 0.0], [0.0, 2.402721, 19.598203]], "positions": [[5.652453, 9.428981, 15.09162], [6.959462, 3.92839, 15.814769], [5.695027, 6.109924, 16.378463], [6.951664, 8.193115, 16.891495], [5.69206, 2.677534, 17.562161], [6.960888, 4.814023, 18.133933], [5.690929, 6.926965, 18.724752], [6.955438, 9.00551, 19.325661], [0.630705, 1.131707, 0.314665], [1.895038, 3.241615, 0.91144], [0.630705, 5.32989, 1.503683], [1.894788, 7.451828, 2.092617], [0.630705, 1.972963, 2.692258], [1.893835, 4.063493, 3.314409], [0.630705, 6.169826, 3.848428], [1.894231, 0.724418, 4.467951], [6.963515, 7.423614, 14.409349], [6.928731, 3.130933, 13.455601], [5.752428, 5.243298, 14.134988], [0.630705, 6.791993, 12.301003], [6.988688, 8.907033, 11.888839], [0.630705, 3.599081, 11.393906], [6.965016, 5.58386, 10.55792], [0.630705, 7.699806, 10.011243], [6.957897, 2.295472, 9.610166], [0.630705, 4.350807, 8.847315], [6.951296, 6.413317, 8.17438], [0.630705, 1.047912, 7.784944], [6.949411, 3.046998, 7.210462], [1.894572, 4.920463, 5.713137], [0.630705, 6.98917, 6.118561], [0.630705, 2.780764, 5.103836], [0.630705, 9.445048, 15.138405], [1.889487, 3.92839, 15.814769], [0.630705, 6.107272, 16.280851], [1.897285, 8.193115, 16.891495], [0.630705, 2.67677, 17.558875], [1.888061, 4.814023, 18.133933], [0.630705, 6.917632, 18.695197], [1.893511, 9.00551, 19.325661], [3.156307, 1.134826, 0.325333], [4.424474, 3.246247, 0.929548], [3.159535, 5.336055, 1.517577], [4.424474, 7.454121, 2.095926], [3.158975, 1.974224, 2.703215], [4.424474, 4.066869, 3.324852], [3.159625, 6.174799, 3.865995], [4.424474, 0.725128, 4.470332], [1.885434, 7.423614, 14.409349], [1.920217, 3.130933, 13.455601], [0.630705, 5.164733, 13.996193], [3.109842, 6.71304, 12.33563], [1.860261, 8.907033, 11.888839], [3.154328, 3.585677, 11.387332], [1.883933, 5.58386, 10.55792], [3.168864, 7.706426, 10.094216], [1.891052, 2.295472, 9.610166], [3.16689, 4.3455, 8.863423], [1.897652, 6.413317, 8.17438], [3.161207, 1.042388, 7.838887], [1.899537, 3.046998, 7.210462], [4.424474, 4.921911, 5.726632], [3.161572, 7.008702, 6.137061], [3.160523, 2.785004, 5.105419], [3.196495, 9.428981, 15.09162], [4.424474, 3.981398, 15.874154], [3.153921, 6.109924, 16.378463], [4.424474, 8.190979, 16.911869], [3.156889, 2.677534, 17.562161], [4.424474, 4.815619, 18.176333], [3.15802, 6.926965, 18.724752], [4.424474, 9.011644, 19.331097], [5.692642, 1.134826, 0.325333], [6.953911, 3.241615, 0.91144], [5.689414, 5.336055, 1.517577], [6.954161, 7.451828, 2.092617], [5.689973, 1.974224, 2.703215], [6.955114, 4.063493, 3.314409], [5.689323, 6.174799, 3.865995], [6.954718, 0.724418, 4.467951], [4.424474, 7.329465, 14.461901], [4.424474, 3.409595, 13.541989], [3.096521, 5.243298, 14.134988], [5.739106, 6.71304, 12.33563], [4.424474, 8.913653, 12.26777], [5.694621, 3.585677, 11.387332], [4.424474, 5.575068, 10.589415], [5.680085, 7.706426, 10.094216], [4.424474, 2.272787, 9.66507], [5.682059, 4.3455, 8.863423], [4.424474, 6.427943, 8.199066], [5.687741, 1.042388, 7.838887], [4.424474, 3.036437, 7.217103], [6.954377, 4.920463, 5.713137], [5.687376, 7.008702, 6.137061], [5.688426, 2.785004, 5.105419]]}}, {"cell": "Σ9(221) tilt boundary with one Ta", "site": "in place of one Cu, 0.1 Å from site 11, with like sites only 2.51 Å apart, 12 neighbours at 2.56–2.65 Å and the next at 3.45", "energy_from_the_grain_eV": -0.102, "dft_version": "0.2.0", "k_mesh": [4, 4, 2], "energy_eV": -639904.4225652292, "stress_GPa": [[-0.087, -0.0, -0.0], [-0.0, -1.2489, -0.2801], [-0.0, -0.2801, -1.1712]], "total_site_moment_bohr_magnetons": 0.0, "start_made_by": "relaxation in the learned potential PET-OMat", "start_angstrom": {"symbols": ["Cu", "Cu", "Cu", "Cu", "Cu", "Cu", "Cu", "Cu", "Cu", "Cu", "Cu", "Cu", "Cu", "Cu", "Cu", "Cu", "Cu", "Cu", "Cu", "Cu", "Cu", "Cu", "Cu", "Cu", "Cu", "Cu", "Cu", "Cu", "Cu", "Cu", "Cu", "Cu", "Cu", "Cu", "Ta", "Cu", "Cu", "Cu", "Cu", "Cu", "Cu", "Cu", "Cu", "Cu", "Cu", "Cu", "Cu", "Cu", "Cu", "Cu", "Cu", "Cu", "Cu", "Cu", "Cu", "Cu", "Cu", "Cu", "Cu", "Cu", "Cu", "Cu", "Cu", "Cu", "Cu", "Cu", "Cu", "Cu", "Cu", "Cu", "Cu", "Cu", "Cu", "Cu", "Cu", "Cu", "Cu", "Cu", "Cu", "Cu", "Cu", "Cu", "Cu", "Cu", "Cu", "Cu", "Cu", "Cu", "Cu", "Cu", "Cu", "Cu", "Cu", "Cu", "Cu", "Cu"], "cell": [[7.587539, 0.0, 0.0], [0.0, 7.587539, 0.0], [0.0, 2.402721, 19.598203]], "positions": [[5.667582, 9.378355, 15.172301], [6.934633, 3.89158, 15.77703], [5.662835, 6.084998, 16.302302], [6.924893, 8.196731, 16.953225], [5.674857, 2.690325, 17.582503], [6.9417, 4.793925, 18.141033], [5.690215, 6.899645, 18.732966], [6.953804, 9.005448, 19.348609], [0.630705, 1.133496, 0.339025], [1.895582, 3.228595, 0.936019], [0.630705, 5.323882, 1.539492], [1.895709, 7.447049, 2.104176], [0.630705, 1.964058, 2.72527], [1.895573, 4.045203, 3.338802], [0.630705, 6.170594, 3.864603], [1.895401, 0.715926, 4.490507], [6.931633, 7.408015, 14.373901], [6.94609, 3.044386, 13.48882], [5.701249, 5.1573, 13.957686], [0.630705, 6.916901, 12.317151], [6.94356, 8.949944, 11.849674], [0.630705, 3.592136, 11.422078], [6.957351, 5.621214, 10.656604], [0.630705, 7.726244, 10.004847], [6.953045, 2.327721, 9.595493], [0.630705, 4.407538, 8.924452], [6.95254, 6.442234, 8.192828], [0.630705, 1.097227, 7.757932], [6.953117, 3.131642, 7.251756], [1.895301, 4.926153, 5.702573], [0.630705, 6.988333, 6.142173], [0.630705, 2.759829, 5.155544], [0.630705, 9.369934, 15.180737], [1.914315, 3.89158, 15.77703], [0.630705, 6.090729, 16.223824], [1.924056, 8.196731, 16.953225], [0.630705, 2.684516, 17.575167], [1.907249, 4.793925, 18.141033], [0.630705, 6.908644, 18.742202], [1.895145, 9.005448, 19.348609], [3.165908, 1.125099, 0.344139], [4.424474, 3.227286, 0.932868], [3.159765, 5.31907, 1.526053], [4.424474, 7.440275, 2.111673], [3.159823, 1.964297, 2.724081], [4.424474, 4.045361, 3.340367], [3.158939, 6.165337, 3.860537], [4.424474, 0.717089, 4.489444], [1.917316, 7.408015, 14.373901], [1.902858, 3.044386, 13.48882], [0.630705, 5.114865, 13.825257], [3.172982, 6.875837, 12.323666], [1.905389, 8.949944, 11.849674], [3.160471, 3.606067, 11.431245], [1.891598, 5.621214, 10.656604], [3.161253, 7.723026, 10.017054], [1.895904, 2.327721, 9.595493], [3.158676, 4.403675, 8.926883], [1.896409, 6.442234, 8.192828], [3.160416, 1.094163, 7.766357], [1.895832, 3.131642, 7.251756], [4.424474, 4.924029, 5.709731], [3.161096, 6.989891, 6.139658], [3.160411, 2.759963, 5.15769], [3.181367, 9.378355, 15.172301], [4.424474, 3.935072, 15.800041], [3.186114, 6.084998, 16.302302], [4.424474, 8.164104, 16.94718], [3.174092, 2.690325, 17.582503], [4.424474, 4.813296, 18.145715], [3.158733, 6.899645, 18.732966], [4.424474, 8.994004, 19.34366], [5.683041, 1.125099, 0.344139], [6.953367, 3.228595, 0.936019], [5.689184, 5.31907, 1.526053], [6.95324, 7.447049, 2.104176], [5.689126, 1.964297, 2.724081], [6.953376, 4.045203, 3.338802], [5.690009, 6.165337, 3.860537], [6.953548, 0.715926, 4.490507], [4.424474, 7.33803, 14.431869], [4.424474, 3.099315, 13.501463], [3.147699, 5.1573, 13.957686], [5.675967, 6.875837, 12.323666], [4.424474, 8.948161, 11.903449], [5.688478, 3.606067, 11.431245], [4.424474, 5.617696, 10.642752], [5.687696, 7.723026, 10.017054], [4.424474, 2.321442, 9.621779], [5.690272, 4.403675, 8.926883], [4.424474, 6.443407, 8.194647], [5.688533, 1.094163, 7.766357], [4.424474, 3.125971, 7.260078], [6.953648, 4.926153, 5.702573], [5.687853, 6.989891, 6.139658], [5.688538, 2.759963, 5.15769]]}, "relaxed_by_dft_angstrom": {"symbols": ["Cu", "Cu", "Cu", "Cu", "Cu", "Cu", "Cu", "Cu", "Cu", "Cu", "Cu", "Cu", "Cu", "Cu", "Cu", "Cu", "Cu", "Cu", "Cu", "Cu", "Cu", "Cu", "Cu", "Cu", "Cu", "Cu", "Cu", "Cu", "Cu", "Cu", "Cu", "Cu", "Cu", "Cu", "Ta", "Cu", "Cu", "Cu", "Cu", "Cu", "Cu", "Cu", "Cu", "Cu", "Cu", "Cu", "Cu", "Cu", "Cu", "Cu", "Cu", "Cu", "Cu", "Cu", "Cu", "Cu", "Cu", "Cu", "Cu", "Cu", "Cu", "Cu", "Cu", "Cu", "Cu", "Cu", "Cu", "Cu", "Cu", "Cu", "Cu", "Cu", "Cu", "Cu", "Cu", "Cu", "Cu", "Cu", "Cu", "Cu", "Cu", "Cu", "Cu", "Cu", "Cu", "Cu", "Cu", "Cu", "Cu", "Cu", "Cu", "Cu", "Cu", "Cu", "Cu", "Cu"], "cell": [[7.587539, 0.0, 0.0], [0.0, 7.587539, 0.0], [0.0, 2.402721, 19.598203]], "positions": [[5.668332, 9.380001, 15.168315], [6.930061, 3.88911, 15.775199], [5.657657, 6.086169, 16.312601], [6.92204, 8.201849, 16.952372], [5.675403, 2.691383, 17.583412], [6.938765, 4.790878, 18.144443], [5.692968, 6.902276, 18.730876], [6.955952, 9.00713, 19.349165], [0.630705, 1.136129, 0.338172], [1.89584, 3.228705, 0.933274], [0.630705, 5.321141, 1.540727], [1.895007, 7.44343, 2.103144], [0.630705, 1.958703, 2.726345], [1.893584, 4.045632, 3.331934], [0.630705, 6.173868, 3.868081], [1.89751, 0.710504, 4.489283], [6.931776, 7.414531, 14.369831], [6.945947, 3.054998, 13.485282], [5.703142, 5.164872, 13.979104], [0.630705, 6.913491, 12.308467], [6.944209, 8.95236, 11.851805], [0.630705, 3.59555, 11.413392], [6.95525, 5.620446, 10.645462], [0.630705, 7.730387, 10.007024], [6.953428, 2.328926, 9.594389], [0.630705, 4.405968, 8.916774], [6.951494, 6.445967, 8.200768], [0.630705, 1.092599, 7.764922], [6.952514, 3.123624, 7.247562], [1.8949, 4.921271, 5.69273], [0.630705, 6.98427, 6.147286], [0.630705, 2.762284, 5.146408], [0.630705, 9.377118, 15.184145], [1.918888, 3.88911, 15.775199], [0.630705, 6.092176, 16.223209], [1.926909, 8.201849, 16.952372], [0.630705, 2.687005, 17.571782], [1.910184, 4.790878, 18.144443], [0.630705, 6.910533, 18.745195], [1.892996, 9.00713, 19.349165], [3.166318, 1.120401, 0.34528], [4.424474, 3.222882, 0.934869], [3.162189, 5.318381, 1.52189], [4.424474, 7.439118, 2.11771], [3.156984, 1.962018, 2.721406], [4.424474, 4.046318, 3.337257], [3.157928, 6.163468, 3.86225], [4.424474, 0.71597, 4.486195], [1.917172, 7.414531, 14.369831], [1.903002, 3.054998, 13.485282], [0.630705, 5.11805, 13.819172], [3.175055, 6.868464, 12.32612], [1.904739, 8.95236, 11.851805], [3.161177, 3.605341, 11.422705], [1.893699, 5.620446, 10.645462], [3.160178, 7.726737, 10.02901], [1.895521, 2.328926, 9.594389], [3.160223, 4.400079, 8.920676], [1.897455, 6.445967, 8.200768], [3.161289, 1.087658, 7.780224], [1.896434, 3.123624, 7.247562], [4.424474, 4.919462, 5.704368], [3.164494, 6.985825, 6.144713], [3.159892, 2.765065, 5.145266], [3.180617, 9.380001, 15.168315], [4.424474, 3.930203, 15.805046], [3.191291, 6.086169, 16.312601], [4.424474, 8.170308, 16.947851], [3.173546, 2.691383, 17.583412], [4.424474, 4.818022, 18.152867], [3.155981, 6.902276, 18.730876], [4.424474, 8.995682, 19.344388], [5.682631, 1.120401, 0.34528], [6.953108, 3.228705, 0.933274], [5.68676, 5.318381, 1.52189], [6.953942, 7.44343, 2.103144], [5.691965, 1.962018, 2.721406], [6.955365, 4.045632, 3.331934], [5.691021, 6.163468, 3.86225], [6.951438, 0.710504, 4.489283], [4.424474, 7.334003, 14.440705], [4.424474, 3.112067, 13.500154], [3.145807, 5.164872, 13.979104], [5.673894, 6.868464, 12.32612], [4.424474, 8.949459, 11.906354], [5.687772, 3.605341, 11.422705], [4.424474, 5.616058, 10.638157], [5.688771, 7.726737, 10.02901], [4.424474, 2.320985, 9.624117], [5.688726, 4.400079, 8.920676], [4.424474, 6.449908, 8.212905], [5.68766, 1.087658, 7.780224], [4.424474, 3.114376, 7.253778], [6.954049, 4.921271, 5.69273], [5.684455, 6.985825, 6.144713], [5.689056, 2.765065, 5.145266]]}}, {"cell": "clean Σ5(100) twist boundary", "dft_version": "0.2.0", "k_mesh": [4, 4, 2], "energy_eV": -663116.5369925527, "stress_GPa": [[1.9178, -0.0, -0.0], [-0.0, 1.9178, -0.0], [-0.0, -0.0, 0.3681]], "total_site_moment_bohr_magnetons": 0.0, "start_made_by": "relaxation in the learned potential PET-OMat", "start_angstrom": {"symbols": ["Cu", "Cu", "Cu", "Cu", "Cu", "Cu", "Cu", "Cu", "Cu", "Cu", "Cu", "Cu", "Cu", "Cu", "Cu", "Cu", "Cu", "Cu", "Cu", "Cu", "Cu", "Cu", "Cu", "Cu", "Cu", "Cu", "Cu", "Cu", "Cu", "Cu", "Cu", "Cu", "Cu", "Cu", "Cu", "Cu", "Cu", "Cu", "Cu", "Cu", "Cu", "Cu", "Cu", "Cu", "Cu", "Cu", "Cu", "Cu", "Cu", "Cu", "Cu", "Cu", "Cu", "Cu", "Cu", "Cu", "Cu", "Cu", "Cu", "Cu", "Cu", "Cu", "Cu", "Cu", "Cu", "Cu", "Cu", "Cu", "Cu", "Cu", "Cu", "Cu", "Cu", "Cu", "Cu", "Cu", "Cu", "Cu", "Cu", "Cu", "Cu", "Cu", "Cu", "Cu", "Cu", "Cu", "Cu", "Cu", "Cu", "Cu", "Cu", "Cu", "Cu", "Cu", "Cu", "Cu", "Cu", "Cu", "Cu", "Cu"], "cell": [[7.587539, -2.52918, 0.0], [2.52918, 7.587539, 0.0], [0.0, 0.0, 18.470154]], "positions": [[7.261656, 2.404228, 14.941692], [2.287667, 2.34322, 14.941692], [2.275986, 4.945088, 14.718425], [9.851844, 5.017777, 14.941692], [7.407034, -0.10159, 14.941692], [8.618643, 3.662441, 16.676034], [3.520868, 3.698556, 16.676034], [6.051698, 1.131611, 16.676034], [1.011396, 1.151319, 16.74681], [8.616992, 1.171027, 16.676034], [9.851674, 4.936952, 0.010568], [7.326209, -0.10142, 0.010568], [7.342481, 2.404058, 0.010568], [2.287837, 2.424045, 0.010568], [2.275986, 4.945088, 0.010568], [1.011396, 1.151319, 1.74448], [8.616992, 1.171027, 1.815255], [8.618643, 3.662441, 1.815255], [3.520868, 3.698556, 1.815255], [6.051698, 1.131611, 1.815255], [2.287667, 2.34322, 3.549598], [2.275986, 4.945088, 3.772865], [4.793484, 2.488598, 3.549598], [7.407034, -0.10159, 3.549598], [7.261656, 2.404228, 3.549598], [8.144241, 2.110033, 12.784675], [2.581862, 3.225805, 12.784675], [9.557648, 4.135192, 12.784675], [6.524449, 0.192605, 12.784675], [1.011396, 1.151319, 13.007942], [2.275986, 4.945088, 10.979556], [4.32593, 3.430202, 11.050332], [6.320052, 1.936674, 11.050332], [8.348638, 0.365964, 11.050332], [7.81358, 3.930795, 11.050332], [6.58921, 0.144246, 9.245645], [1.011396, 1.151319, 9.245645], [8.07948, 2.158392, 9.245645], [2.533503, 3.161043, 9.245645], [9.606008, 4.199954, 9.245645], [8.348638, 0.365964, 7.440958], [2.755221, 1.401616, 7.440958], [2.275986, 4.945088, 7.511734], [4.32593, 3.430202, 7.440958], [6.320052, 1.936674, 7.440958], [2.581862, 3.225805, 5.706615], [9.557648, 4.135192, 5.706615], [6.524449, 0.192605, 5.706615], [1.011396, 1.151319, 5.483348], [8.144241, 2.110033, 5.706615], [2.203297, -0.124952, 14.941692], [7.346026, 4.872399, 14.941692], [4.805165, -0.113271, 14.718425], [4.793484, 2.488598, 14.941692], [4.877854, 4.956769, 14.941692], [3.560284, 1.133261, 16.676034], [6.050047, -1.359803, 16.676034], [3.522518, 6.18997, 16.676034], [6.069755, 3.680498, 16.74681], [6.087813, 6.229386, 16.676034], [4.793315, 2.407773, 0.010568], [4.797029, 4.956939, 0.010568], [2.284122, -0.125121, 0.010568], [7.346196, 4.953224, 0.010568], [4.805165, -0.113271, 0.010568], [6.069755, 3.680498, 1.74448], [6.087813, 6.229386, 1.815255], [3.560284, 1.133261, 1.815255], [6.050047, -1.359803, 1.815255], [3.522518, 6.18997, 1.815255], [7.346026, 4.872399, 3.549598], [4.805165, -0.113271, 3.772865], [9.851844, 5.017777, 3.549598], [4.877854, 4.956769, 3.549598], [2.203297, -0.124952, 3.549598], [3.085882, -0.419147, 12.784675], [7.640221, 5.754985, 12.784675], [4.499289, 1.606012, 12.784675], [3.995269, 5.250964, 12.784675], [6.069755, 3.680498, 13.007942], [4.805165, -0.113271, 10.979556], [6.85511, -1.628157, 11.050332], [3.790872, 6.995033, 11.050332], [5.819459, 5.424323, 11.050332], [2.755221, 1.401616, 11.050332], [4.060031, 5.202605, 9.245645], [6.069755, 3.680498, 9.245645], [3.021121, -0.370788, 9.245645], [7.591862, 5.690223, 9.245645], [4.547649, 1.670774, 9.245645], [5.819459, 5.424323, 7.440958], [7.81358, 3.930795, 7.440958], [4.805165, -0.113271, 7.511734], [6.85511, -1.628157, 7.440958], [3.790872, 6.995033, 7.440958], [7.640221, 5.754985, 5.706615], [4.499289, 1.606012, 5.706615], [3.995269, 5.250964, 5.706615], [6.069755, 3.680498, 5.483348], [3.085882, -0.419147, 5.706615]]}, "relaxed_by_dft_angstrom": {"symbols": ["Cu", "Cu", "Cu", "Cu", "Cu", "Cu", "Cu", "Cu", "Cu", "Cu", "Cu", "Cu", "Cu", "Cu", "Cu", "Cu", "Cu", "Cu", "Cu", "Cu", "Cu", "Cu", "Cu", "Cu", "Cu", "Cu", "Cu", "Cu", "Cu", "Cu", "Cu", "Cu", "Cu", "Cu", "Cu", "Cu", "Cu", "Cu", "Cu", "Cu", "Cu", "Cu", "Cu", "Cu", "Cu", "Cu", "Cu", "Cu", "Cu", "Cu", "Cu", "Cu", "Cu", "Cu", "Cu", "Cu", "Cu", "Cu", "Cu", "Cu", "Cu", "Cu", "Cu", "Cu", "Cu", "Cu", "Cu", "Cu", "Cu", "Cu", "Cu", "Cu", "Cu", "Cu", "Cu", "Cu", "Cu", "Cu", "Cu", "Cu", "Cu", "Cu", "Cu", "Cu", "Cu", "Cu", "Cu", "Cu", "Cu", "Cu", "Cu", "Cu", "Cu", "Cu", "Cu", "Cu", "Cu", "Cu", "Cu", "Cu"], "cell": [[7.587539, -2.52918, 0.0], [2.52918, 7.587539, 0.0], [0.0, 0.0, 18.470154]], "positions": [[7.261656, 2.404228, 14.941692], [2.287667, 2.34322, 14.941692], [2.275986, 4.945088, 14.718425], [9.851844, 5.017777, 14.941692], [7.407034, -0.10159, 14.941692], [8.618643, 3.662441, 16.676035], [3.520868, 3.698556, 16.676035], [6.051698, 1.131611, 16.676035], [1.011396, 1.151319, 16.74681], [8.616992, 1.171027, 16.676035], [9.851674, 4.936952, 0.010568], [7.326209, -0.10142, 0.010568], [7.342481, 2.404058, 0.010568], [2.287836, 2.424045, 0.010568], [2.275986, 4.945088, 0.010568], [1.011396, 1.151319, 1.744479], [8.616992, 1.171027, 1.815255], [8.618643, 3.662441, 1.815255], [3.520868, 3.698556, 1.815255], [6.051698, 1.131611, 1.815255], [2.287667, 2.34322, 3.549598], [2.275986, 4.945088, 3.772865], [4.793484, 2.488598, 3.549598], [7.407034, -0.10159, 3.549598], [7.261656, 2.404228, 3.549598], [8.144241, 2.110032, 12.784675], [2.581862, 3.225805, 12.784675], [9.557649, 4.135192, 12.784675], [6.524449, 0.192605, 12.784675], [1.011396, 1.151319, 13.007942], [2.275986, 4.945088, 10.979556], [4.32593, 3.430202, 11.050332], [6.320052, 1.936674, 11.050332], [8.348638, 0.365964, 11.050332], [7.81358, 3.930795, 11.050332], [6.58921, 0.144246, 9.245645], [1.011396, 1.151319, 9.245645], [8.07948, 2.158392, 9.245645], [2.533503, 3.161043, 9.245645], [9.606008, 4.199954, 9.245645], [8.348638, 0.365964, 7.440958], [2.755221, 1.401616, 7.440958], [2.275986, 4.945088, 7.511733], [4.32593, 3.430202, 7.440958], [6.320052, 1.936674, 7.440958], [2.581862, 3.225805, 5.706615], [9.557649, 4.135192, 5.706615], [6.524449, 0.192605, 5.706615], [1.011396, 1.151319, 5.483348], [8.144241, 2.110032, 5.706615], [2.203297, -0.124952, 14.941692], [7.346026, 4.872399, 14.941692], [4.805165, -0.113271, 14.718425], [4.793484, 2.488598, 14.941692], [4.877854, 4.956769, 14.941692], [3.560283, 1.133261, 16.676035], [6.050047, -1.359803, 16.676035], [3.522518, 6.18997, 16.676035], [6.069755, 3.680498, 16.74681], [6.087813, 6.229386, 16.676035], [4.793315, 2.407773, 0.010568], [4.797029, 4.956939, 0.010568], [2.284122, -0.125122, 0.010568], [7.346196, 4.953224, 0.010568], [4.805165, -0.113271, 0.010568], [6.069755, 3.680498, 1.744479], [6.087813, 6.229386, 1.815255], [3.560283, 1.133261, 1.815255], [6.050047, -1.359803, 1.815255], [3.522518, 6.18997, 1.815255], [7.346026, 4.872399, 3.549598], [4.805165, -0.113271, 3.772865], [9.851844, 5.017777, 3.549598], [4.877854, 4.956769, 3.549598], [2.203297, -0.124952, 3.549598], [3.085882, -0.419147, 12.784675], [7.640221, 5.754985, 12.784675], [4.499289, 1.606012, 12.784675], [3.995269, 5.250964, 12.784675], [6.069755, 3.680498, 13.007942], [4.805165, -0.113271, 10.979556], [6.85511, -1.628158, 11.050332], [3.790872, 6.995033, 11.050332], [5.819459, 5.424323, 11.050332], [2.755221, 1.401616, 11.050332], [4.060031, 5.202605, 9.245645], [6.069755, 3.680498, 9.245645], [3.02112, -0.370788, 9.245645], [7.591862, 5.690223, 9.245645], [4.547648, 1.670774, 9.245645], [5.819459, 5.424323, 7.440958], [7.81358, 3.930795, 7.440958], [4.805165, -0.113271, 7.511733], [6.85511, -1.628158, 7.440958], [3.790872, 6.995033, 7.440958], [7.640221, 5.754985, 5.706615], [4.499289, 1.606012, 5.706615], [3.995269, 5.250964, 5.706615], [6.069755, 3.680498, 5.483348], [3.085882, -0.419147, 5.706615]]}}, {"cell": "Σ5(100) twist boundary with one Ta", "site": "in place of one Cu, 0.0 Å from site 2, 12 neighbours at 2.65–2.69 Å and the next at 3.48", "energy_from_the_grain_eV": -0.528, "dft_version": "0.2.0", "k_mesh": [4, 4, 2], "energy_eV": -666428.9940382862, "stress_GPa": [[1.2058, 0.0, 0.0], [0.0, 1.2058, -0.0], [0.0, -0.0, -0.4654]], "total_site_moment_bohr_magnetons": 0.0, "start_made_by": "relaxation in the learned potential PET-OMat", "start_angstrom": {"symbols": ["Cu", "Cu", "Cu", "Cu", "Cu", "Cu", "Cu", "Cu", "Cu", "Cu", "Cu", "Cu", "Cu", "Cu", "Cu", "Cu", "Cu", "Cu", "Cu", "Cu", "Cu", "Ta", "Cu", "Cu", "Cu", "Cu", "Cu", "Cu", "Cu", "Cu", "Cu", "Cu", "Cu", "Cu", "Cu", "Cu", "Cu", "Cu", "Cu", "Cu", "Cu", "Cu", "Cu", "Cu", "Cu", "Cu", "Cu", "Cu", "Cu", "Cu", "Cu", "Cu", "Cu", "Cu", "Cu", "Cu", "Cu", "Cu", "Cu", "Cu", "Cu", "Cu", "Cu", "Cu", "Cu", "Cu", "Cu", "Cu", "Cu", "Cu", "Cu", "Cu", "Cu", "Cu", "Cu", "Cu", "Cu", "Cu", "Cu", "Cu", "Cu", "Cu", "Cu", "Cu", "Cu", "Cu", "Cu", "Cu", "Cu", "Cu", "Cu", "Cu", "Cu", "Cu", "Cu", "Cu", "Cu", "Cu", "Cu", "Cu"], "cell": [[7.587539, -2.52918, 0.0], [2.52918, 7.587539, 0.0], [0.0, 0.0, 18.470154]], "positions": [[7.262714, 2.406687, 14.939927], [2.289393, 2.347029, 14.939927], [2.276703, 4.948557, 14.722421], [9.851552, 5.020905, 14.939927], [7.412206, -0.099132, 14.93598], [8.619838, 3.667444, 16.672726], [3.521107, 3.700491, 16.672726], [6.052874, 1.130728, 16.660369], [1.012113, 1.154788, 16.736549], [8.616176, 1.174973, 16.672726], [9.854807, 4.950427, -0.006692], [7.318025, -0.099803, -0.009273], [7.333192, 2.409942, -0.006692], [2.286138, 2.417507, -0.006692], [2.276703, 4.948557, -0.002487], [1.012113, 1.154788, 1.735948], [8.601257, 1.167251, 1.784], [8.612115, 3.682363, 1.784], [3.528829, 3.685572, 1.784], [6.035594, 1.142055, 1.808657], [2.273987, 2.293051, 3.558001], [2.276703, 4.948557, 3.779957], [4.741976, 2.495094, 3.560972], [7.410779, -0.045896, 3.560972], [7.208736, 2.422093, 3.558001], [8.147095, 2.113802, 12.788908], [2.582278, 3.23141, 12.788908], [9.558667, 4.136525, 12.788908], [6.52386, 0.200543, 12.788642], [1.012113, 1.154788, 13.011058], [2.276703, 4.948557, 10.985172], [4.324034, 3.434306, 11.059914], [6.320846, 1.945507, 11.06383], [8.349991, 0.372046, 11.059914], [7.816911, 3.933629, 11.059914], [6.588649, 0.154321, 9.271837], [1.012113, 1.154788, 9.264731], [8.082704, 2.162309, 9.254581], [2.533771, 3.167019, 9.254581], [9.607174, 4.200915, 9.254581], [8.344056, 0.364111, 7.464732], [2.762342, 1.392855, 7.476716], [2.276703, 4.948557, 7.512589], [4.331969, 3.428372, 7.464732], [6.30854, 1.933738, 7.476716], [2.574608, 3.193125, 5.740537], [9.566337, 4.174809, 5.740537], [6.520639, 0.187968, 5.725887], [1.012113, 1.154788, 5.509007], [8.10881, 2.121472, 5.740537], [2.199559, -0.120472, 14.93598], [7.345732, 4.871413, 14.93598], [4.805882, -0.109802, 14.713792], [4.795212, 2.496521, 14.93598], [4.878231, 4.961247, 14.939927], [3.565352, 1.137189, 16.660369], [6.046413, -1.356794, 16.660369], [3.524769, 6.192961, 16.672726], [6.070472, 3.683967, 16.736549], [6.088071, 6.237206, 16.660369], [4.795883, 2.40234, -0.009273], [4.807753, 4.957992, -0.006692], [2.29374, -0.119802, -0.009273], [7.345062, 4.965594, -0.009273], [4.805882, -0.109802, -0.002915], [6.070472, 3.683967, 1.735948], [6.10535, 6.225879, 1.808657], [3.554025, 1.11991, 1.808657], [6.05774, -1.339514, 1.808657], [3.539688, 6.200684, 1.784], [7.398969, 4.872841, 3.560972], [4.805882, -0.109802, 3.775868], [9.866958, 5.074883, 3.558001], [4.932209, 4.945841, 3.558001], [2.200986, -0.173709, 3.560972], [3.087905, -0.420147, 12.788642], [7.645408, 5.759759, 12.788642], [4.495537, 1.608175, 12.788642], [3.99385, 5.254132, 12.788908], [6.070472, 3.683967, 13.011058], [4.805882, -0.109802, 10.991811], [6.861192, -1.624766, 11.06383], [3.790954, 6.995888, 11.059914], [5.820099, 5.422428, 11.06383], [2.750573, 1.405162, 11.06383], [4.058241, 5.205625, 9.254581], [6.070472, 3.683967, 9.264731], [3.023116, -0.373926, 9.271837], [7.599186, 5.69497, 9.271837], [4.541759, 1.672964, 9.271837], [5.832405, 5.434196, 7.476716], [7.808976, 3.939563, 7.464732], [4.805882, -0.109802, 7.53616], [6.849423, -1.61246, 7.476716], [3.796889, 7.003823, 7.464732], [7.632832, 5.76298, 5.725887], [4.508112, 1.604955, 5.725887], [4.032135, 5.246462, 5.740537], [6.070472, 3.683967, 5.509007], [3.091126, -0.407572, 5.725887]]}, "relaxed_by_dft_angstrom": {"symbols": ["Cu", "Cu", "Cu", "Cu", "Cu", "Cu", "Cu", "Cu", "Cu", "Cu", "Cu", "Cu", "Cu", "Cu", "Cu", "Cu", "Cu", "Cu", "Cu", "Cu", "Cu", "Ta", "Cu", "Cu", "Cu", "Cu", "Cu", "Cu", "Cu", "Cu", "Cu", "Cu", "Cu", "Cu", "Cu", "Cu", "Cu", "Cu", "Cu", "Cu", "Cu", "Cu", "Cu", "Cu", "Cu", "Cu", "Cu", "Cu", "Cu", "Cu", "Cu", "Cu", "Cu", "Cu", "Cu", "Cu", "Cu", "Cu", "Cu", "Cu", "Cu", "Cu", "Cu", "Cu", "Cu", "Cu", "Cu", "Cu", "Cu", "Cu", "Cu", "Cu", "Cu", "Cu", "Cu", "Cu", "Cu", "Cu", "Cu", "Cu", "Cu", "Cu", "Cu", "Cu", "Cu", "Cu", "Cu", "Cu", "Cu", "Cu", "Cu", "Cu", "Cu", "Cu", "Cu", "Cu", "Cu", "Cu", "Cu", "Cu"], "cell": [[7.587539, -2.52918, 0.0], [2.52918, 7.587539, 0.0], [0.0, 0.0, 18.470154]], "positions": [[7.26338, 2.407633, 14.941563], [2.288447, 2.347695, 14.941563], [2.276703, 4.948557, 14.723714], [9.852497, 5.020239, 14.941563], [7.410713, -0.099481, 14.933972], [8.618602, 3.667768, 16.671249], [3.522342, 3.700166, 16.671249], [6.053047, 1.131358, 16.658306], [1.012113, 1.154788, 16.738919], [8.615851, 1.173738, 16.671249], [9.851386, 4.948102, -0.00775], [7.315505, -0.099855, -0.012407], [7.335517, 2.406521, -0.00775], [2.289559, 2.419833, -0.00775], [2.276703, 4.948557, -0.005428], [1.012113, 1.154788, 1.729716], [8.60291, 1.16415, 1.77958], [8.609015, 3.68071, 1.77958], [3.53193, 3.687225, 1.77958], [6.032908, 1.14489, 1.808302], [2.273655, 2.284681, 3.558556], [2.276703, 4.948557, 3.796307], [4.735097, 2.497248, 3.55946], [7.412932, -0.039016, 3.55946], [7.200366, 2.422425, 3.558556], [8.145766, 2.112042, 12.789546], [2.584038, 3.230081, 12.789546], [9.556907, 4.137853, 12.789546], [6.524342, 0.196759, 12.787132], [1.012113, 1.154788, 13.009312], [2.276703, 4.948557, 10.985631], [4.323577, 3.436421, 11.05873], [6.318508, 1.944266, 11.064862], [8.352106, 0.372503, 11.05873], [7.817368, 3.931513, 11.05873], [6.589636, 0.158379, 9.272428], [1.012113, 1.154788, 9.26505], [8.081931, 2.160804, 9.255633], [2.535276, 3.166246, 9.255633], [9.605668, 4.201688, 9.255633], [8.34385, 0.364581, 7.466664], [2.763655, 1.386659, 7.479479], [2.276703, 4.948557, 7.513428], [4.331499, 3.428165, 7.466664], [6.302344, 1.932425, 7.479479], [2.571891, 3.185997, 5.749593], [9.569054, 4.181938, 5.749593], [6.520993, 0.190244, 5.723137], [1.012113, 1.154788, 5.514838], [8.101681, 2.124189, 5.749593], [2.201051, -0.120124, 14.933972], [7.345384, 4.872906, 14.933972], [4.805882, -0.109802, 14.717772], [4.795561, 2.495029, 14.933972], [4.877565, 4.960302, 14.941563], [3.564722, 1.137362, 16.658306], [6.047042, -1.356966, 16.658306], [3.525094, 6.194197, 16.671249], [6.070472, 3.683967, 16.738919], [6.087898, 6.236577, 16.658306], [4.795935, 2.399821, -0.012407], [4.805428, 4.961413, -0.00775], [2.296259, -0.11975, -0.012407], [7.34501, 4.968114, -0.012407], [4.805882, -0.109802, -0.004806], [6.070472, 3.683967, 1.729716], [6.108037, 6.223045, 1.808302], [3.55119, 1.117223, 1.808302], [6.060574, -1.336828, 1.808302], [3.538035, 6.203784, 1.77958], [7.405848, 4.870687, 3.55946], [4.805882, -0.109802, 3.773693], [9.86729, 5.083253, 3.558556], [4.940579, 4.945509, 3.558556], [2.198832, -0.180588, 3.55946], [3.087422, -0.416364, 12.787132], [7.641624, 5.759277, 12.787132], [4.499321, 1.608658, 12.787132], [3.995179, 5.255892, 12.789546], [6.070472, 3.683967, 13.009312], [4.805882, -0.109802, 10.984781], [6.859951, -1.622428, 11.064862], [3.788839, 6.995431, 11.05873], [5.822437, 5.423668, 11.064862], [2.751814, 1.402823, 11.064862], [4.059014, 5.207131, 9.255633], [6.070472, 3.683967, 9.26505], [3.022129, -0.377984, 9.272428], [7.603244, 5.693983, 9.272428], [4.537701, 1.673951, 9.272428], [5.838601, 5.435509, 7.479479], [7.809446, 3.939769, 7.466664], [4.805882, -0.109802, 7.535053], [6.84811, -1.606264, 7.479479], [3.797095, 7.003353, 7.466664], [7.635109, 5.762626, 5.723137], [4.505836, 1.605308, 5.723137], [4.039263, 5.243746, 5.749593], [6.070472, 3.683967, 5.514838], [3.090772, -0.409849, 5.723137]]}}, {"cell": "Σ5(100) twist boundary with one Ta", "site": "in place of one Cu, 0.1 Å from site 3, with like sites only 2.49 Å apart, 12 neighbours at 2.55–2.66 Å and the next at 3.48", "energy_from_the_grain_eV": -0.241, "dft_version": "0.2.0", "k_mesh": [4, 4, 2], "energy_eV": -666428.6999022734, "stress_GPa": [[1.0042, -0.033, 0.267], [-0.033, 0.977, -0.0297], [0.267, -0.0297, -0.6554]], "total_site_moment_bohr_magnetons": 0.0, "start_made_by": "relaxation in the learned potential PET-OMat", "start_angstrom": {"symbols": ["Cu", "Cu", "Cu", "Cu", "Cu", "Cu", "Cu", "Cu", "Cu", "Cu", "Cu", "Cu", "Cu", "Cu", "Cu", "Cu", "Cu", "Cu", "Cu", "Cu", "Cu", "Cu", "Cu", "Cu", "Cu", "Cu", "Cu", "Cu", "Cu", "Cu", "Cu", "Cu", "Cu", "Cu", "Cu", "Cu", "Cu", "Cu", "Cu", "Cu", "Cu", "Cu", "Cu", "Cu", "Cu", "Cu", "Cu", "Cu", "Cu", "Cu", "Cu", "Cu", "Cu", "Cu", "Cu", "Ta", "Cu", "Cu", "Cu", "Cu", "Cu", "Cu", "Cu", "Cu", "Cu", "Cu", "Cu", "Cu", "Cu", "Cu", "Cu", "Cu", "Cu", "Cu", "Cu", "Cu", "Cu", "Cu", "Cu", "Cu", "Cu", "Cu", "Cu", "Cu", "Cu", "Cu", "Cu", "Cu", "Cu", "Cu", "Cu", "Cu", "Cu", "Cu", "Cu", "Cu", "Cu", "Cu", "Cu", "Cu"], "cell": [[7.587539, -2.52918, 0.0], [2.52918, 7.587539, 0.0], [0.0, 0.0, 18.470154]], "positions": [[7.2137, 2.397211, 14.909845], [2.14057, 2.410667, 14.895171], [2.255899, 4.990267, 14.715886], [9.715409, 5.050443, 14.913995], [7.308975, -0.099357, 14.954803], [8.54216, 3.671647, 16.673079], [3.458738, 3.745119, 16.680686], [6.041002, 1.137262, 16.687709], [0.881963, 1.165876, 16.742769], [8.572111, 1.191564, 16.68478], [9.762478, 4.945616, 0.031487], [7.257943, -0.097558, 0.0425], [7.289639, 2.406281, 0.036088], [2.202024, 2.441322, 0.045852], [2.209616, 4.965695, 0.029615], [0.939861, 1.146151, 1.771682], [8.547489, 1.189323, 1.851286], [8.55227, 3.66352, 1.850646], [3.453708, 3.704462, 1.833361], [5.991721, 1.134073, 1.846455], [2.212657, 2.355165, 3.555054], [2.24339, 4.951758, 3.79559], [4.713256, 2.496013, 3.575997], [7.347504, -0.115673, 3.551465], [7.192773, 2.392295, 3.602827], [8.219763, 2.103029, 12.790667], [2.693366, 3.228529, 12.776753], [9.66555, 4.123744, 12.758503], [6.599249, 0.193494, 12.750426], [1.034437, 1.171244, 12.972262], [2.350109, 4.939503, 10.970018], [4.407241, 3.435746, 11.028402], [6.403653, 1.941342, 11.032864], [8.431675, 0.371247, 11.044931], [7.896346, 3.927737, 11.048544], [6.663634, 0.146683, 9.245215], [1.086614, 1.157579, 9.243004], [8.154241, 2.159414, 9.242509], [2.607477, 3.160867, 9.241643], [9.679577, 4.198567, 9.242742], [8.422424, 0.369736, 7.440187], [2.823525, 1.406488, 7.438961], [2.344042, 4.939036, 7.5176], [4.393042, 3.43495, 7.452511], [6.391117, 1.94282, 7.455407], [2.666693, 3.22338, 5.693664], [9.638955, 4.132784, 5.741864], [6.586748, 0.203658, 5.728502], [1.043351, 1.162884, 5.500188], [8.203512, 2.116344, 5.715584], [2.076154, -0.154536, 14.863492], [7.239092, 4.872943, 14.944381], [4.779129, -0.115058, 14.691324], [4.719097, 2.541016, 14.871673], [4.804224, 4.959083, 14.95156], [3.478029, 1.128646, 16.636124], [5.931635, -1.356377, 16.693203], [3.437082, 6.236946, 16.682882], [6.000286, 3.636293, 16.750239], [5.984883, 6.165269, 16.697247], [4.741281, 2.418022, 0.055265], [4.724578, 4.949233, 0.040432], [2.187175, -0.139941, 0.051872], [7.266889, 4.93393, 0.033431], [4.747819, -0.130919, 0.053326], [6.018901, 3.677196, 1.785716], [6.018458, 6.227609, 1.840327], [3.492485, 1.131728, 1.841448], [5.986361, -1.372386, 1.846117], [3.44506, 6.190627, 1.854855], [7.276955, 4.882047, 3.570436], [4.775452, -0.102932, 3.783997], [9.784033, 5.020008, 3.587759], [4.818561, 4.946736, 3.552749], [2.146042, -0.132428, 3.58632], [3.159044, -0.410333, 12.776166], [7.746467, 5.73625, 12.801594], [4.602435, 1.600639, 12.739386], [4.080852, 5.255728, 12.754101], [6.128903, 3.69701, 12.971498], [4.879409, -0.124476, 10.972603], [6.926709, -1.631074, 11.031577], [3.872478, 7.00093, 11.035615], [5.908201, 5.432166, 11.044952], [2.83048, 1.405419, 11.043321], [4.136105, 5.207912, 9.245102], [6.147823, 3.688014, 9.243351], [3.096742, -0.366508, 9.242358], [7.666232, 5.688519, 9.241516], [4.620047, 1.669749, 9.244092], [5.892847, 5.431227, 7.440042], [7.880729, 3.934644, 7.440589], [4.872962, -0.11682, 7.516822], [6.92301, -1.623296, 7.452133], [3.864096, 7.002401, 7.454235], [7.724545, 5.758343, 5.700037], [4.582698, 1.603491, 5.735065], [4.054581, 5.262093, 5.729782], [6.097407, 3.694936, 5.505282], [3.144199, -0.410126, 5.708992]]}, "relaxed_by_dft_angstrom": {"symbols": ["Cu", "Cu", "Cu", "Cu", "Cu", "Cu", "Cu", "Cu", "Cu", "Cu", "Cu", "Cu", "Cu", "Cu", "Cu", "Cu", "Cu", "Cu", "Cu", "Cu", "Cu", "Cu", "Cu", "Cu", "Cu", "Cu", "Cu", "Cu", "Cu", "Cu", "Cu", "Cu", "Cu", "Cu", "Cu", "Cu", "Cu", "Cu", "Cu", "Cu", "Cu", "Cu", "Cu", "Cu", "Cu", "Cu", "Cu", "Cu", "Cu", "Cu", "Cu", "Cu", "Cu", "Cu", "Cu", "Ta", "Cu", "Cu", "Cu", "Cu", "Cu", "Cu", "Cu", "Cu", "Cu", "Cu", "Cu", "Cu", "Cu", "Cu", "Cu", "Cu", "Cu", "Cu", "Cu", "Cu", "Cu", "Cu", "Cu", "Cu", "Cu", "Cu", "Cu", "Cu", "Cu", "Cu", "Cu", "Cu", "Cu", "Cu", "Cu", "Cu", "Cu", "Cu", "Cu", "Cu", "Cu", "Cu", "Cu", "Cu"], "cell": [[7.587539, -2.52918, 0.0], [2.52918, 7.587539, 0.0], [0.0, 0.0, 18.470154]], "positions": [[7.215971, 2.39941, 14.908422], [2.137651, 2.415957, 14.900886], [2.249072, 4.991715, 14.720053], [9.716769, 5.050517, 14.915055], [7.311464, -0.097906, 14.95042], [8.539353, 3.673398, 16.674596], [3.462189, 3.751076, 16.68188], [6.052467, 1.137129, 16.689962], [0.874806, 1.166787, 16.747216], [8.577455, 1.191731, 16.688275], [9.761955, 4.946332, 0.03069], [7.260049, -0.094286, 0.046234], [7.291035, 2.406943, 0.037612], [2.202323, 2.444665, 0.049514], [2.211156, 4.966168, 0.031139], [0.942224, 1.146416, 1.76893], [8.547707, 1.190747, 1.854513], [8.551034, 3.665821, 1.848049], [3.457296, 3.704698, 1.83402], [5.993865, 1.137142, 1.848691], [2.217588, 2.355969, 3.554957], [2.239611, 4.948503, 3.794826], [4.716522, 2.495526, 3.579068], [7.349846, -0.113484, 3.552619], [7.196164, 2.397936, 3.601667], [8.21994, 2.103324, 12.786156], [2.69908, 3.226579, 12.781066], [9.661172, 4.128528, 12.758396], [6.5989, 0.191485, 12.748029], [1.040746, 1.17283, 12.976675], [2.348481, 4.938105, 10.966442], [4.405227, 3.439312, 11.025267], [6.399284, 1.940383, 11.030937], [8.433118, 0.370048, 11.045028], [7.896127, 3.925991, 11.043414], [6.664352, 0.147394, 9.243649], [1.086029, 1.158131, 9.241097], [8.150913, 2.155817, 9.244578], [2.606624, 3.159642, 9.23958], [9.677918, 4.199912, 9.245348], [8.421615, 0.368624, 7.438257], [2.822433, 1.404604, 7.438355], [2.339351, 4.939844, 7.520889], [4.390501, 3.436352, 7.45277], [6.387635, 1.942813, 7.456784], [2.661774, 3.221786, 5.695598], [9.635397, 4.132765, 5.738503], [6.584533, 0.202752, 5.728177], [1.043133, 1.160998, 5.495225], [8.198214, 2.114715, 5.716624], [2.074443, -0.161346, 14.859762], [7.239872, 4.872951, 14.940275], [4.784426, -0.12083, 14.683356], [4.723491, 2.538297, 14.868491], [4.802007, 4.953986, 14.943365], [3.480242, 1.120847, 16.643358], [5.924742, -1.352117, 16.691957], [3.438962, 6.241479, 16.684382], [5.999056, 3.630265, 16.750825], [5.982176, 6.15008, 16.698493], [4.746138, 2.42011, 0.060163], [4.724856, 4.948861, 0.044535], [2.187243, -0.148151, 0.058872], [7.268299, 4.935329, 0.033584], [4.754655, -0.135359, 0.059716], [6.021582, 3.681217, 1.789316], [6.023354, 6.224849, 1.841154], [3.49407, 1.133849, 1.837887], [5.994816, -1.373296, 1.848981], [3.443838, 6.187582, 1.859887], [7.28397, 4.886599, 3.573475], [4.775352, -0.103209, 3.783014], [9.792848, 5.017673, 3.585926], [4.821094, 4.949618, 3.557086], [2.155429, -0.128, 3.580673], [3.15542, -0.404757, 12.772746], [7.741319, 5.737034, 12.794153], [4.601358, 1.597238, 12.736933], [4.072592, 5.265248, 12.751367], [6.123312, 3.694885, 12.965756], [4.879262, -0.125292, 10.965541], [6.927438, -1.627943, 11.030286], [3.869412, 7.003635, 11.032032], [5.905337, 5.434994, 11.04269], [2.832278, 1.405907, 11.038913], [4.134708, 5.210495, 9.242686], [6.147224, 3.688944, 9.242902], [3.094021, -0.367458, 9.241101], [7.667021, 5.68515, 9.240217], [4.617443, 1.671584, 9.242204], [5.891802, 5.431785, 7.441249], [7.882996, 3.931072, 7.442667], [4.870959, -0.117818, 7.520009], [6.922363, -1.623517, 7.452512], [3.860597, 7.00233, 7.45277], [7.721134, 5.757235, 5.706647], [4.580159, 1.60255, 5.736962], [4.049266, 5.259911, 5.731777], [6.099471, 3.695374, 5.510721], [3.13994, -0.411976, 5.708454]]}}, {"cell": "Σ5(100) twist boundary with one Ta", "site": "in place of one Cu, 0.0 Å from site 4, 12 neighbours at 2.59–2.62 Å and the next at 3.52", "energy_from_the_grain_eV": -0.135, "dft_version": "0.2.0", "k_mesh": [4, 4, 2], "energy_eV": -666428.5837554744, "stress_GPa": [[1.0223, 0.0, 0.0], [0.0, 1.0223, -0.0], [0.0, -0.0, -0.8798]], "total_site_moment_bohr_magnetons": 0.0, "start_made_by": "relaxation in the learned potential PET-OMat", "start_angstrom": {"symbols": ["Cu", "Cu", "Cu", "Cu", "Cu", "Cu", "Cu", "Cu", "Cu", "Cu", "Cu", "Cu", "Cu", "Cu", "Cu", "Cu", "Cu", "Cu", "Cu", "Cu", "Cu", "Cu", "Cu", "Cu", "Cu", "Cu", "Cu", "Cu", "Cu", "Cu", "Cu", "Cu", "Cu", "Cu", "Cu", "Cu", "Cu", "Cu", "Cu", "Cu", "Cu", "Cu", "Cu", "Cu", "Cu", "Cu", "Cu", "Cu", "Cu", "Cu", "Cu", "Cu", "Cu", "Cu", "Cu", "Cu", "Cu", "Cu", "Cu", "Cu", "Cu", "Cu", "Cu", "Cu", "Cu", "Cu", "Cu", "Cu", "Cu", "Cu", "Cu", "Cu", "Cu", "Cu", "Cu", "Cu", "Cu", "Cu", "Cu", "Cu", "Cu", "Cu", "Cu", "Cu", "Cu", "Cu", "Cu", "Cu", "Cu", "Cu", "Cu", "Cu", "Ta", "Cu", "Cu", "Cu", "Cu", "Cu", "Cu", "Cu"], "cell": [[7.587539, -2.52918, 0.0], [2.52918, 7.587539, 0.0], [0.0, 0.0, 18.470154]], "positions": [[7.257481, 2.410821, 14.957919], [2.285259, 2.341797, 14.957919], [2.276703, 4.948557, 14.735585], [9.855686, 5.026138, 14.957919], [7.407441, -0.094513, 14.953713], [8.62006, 3.665447, 16.679062], [3.520884, 3.702487, 16.679062], [6.05026, 1.134602, 16.680174], [1.012113, 1.154788, 16.752832], [8.618172, 1.175196, 16.679062], [9.848685, 4.938116, 0.005363], [7.327083, -0.098871, 0.003547], [7.345503, 2.40382, 0.005363], [2.29226, 2.429818, 0.005363], [2.276703, 4.948557, 0.003956], [1.012113, 1.154788, 1.718932], [8.628627, 1.171486, 1.803286], [8.61635, 3.654992, 1.803286], [3.524594, 3.712942, 1.803286], [6.06379, 1.127129, 1.800872], [2.320137, 2.366178, 3.545171], [2.276703, 4.948557, 3.774012], [4.833152, 2.511163, 3.498395], [7.426848, -0.137072, 3.498395], [7.281862, 2.375943, 3.545171], [8.148869, 2.105812, 12.817316], [2.590268, 3.233185, 12.817316], [9.550677, 4.13475, 12.817316], [6.520837, 0.202568, 12.803871], [1.012113, 1.154788, 13.034177], [2.276703, 4.948557, 11.008133], [4.319888, 3.443399, 11.09461], [6.321039, 1.952787, 11.085821], [8.359084, 0.376192, 11.09461], [7.821057, 3.924535, 11.09461], [6.614033, 0.164605, 9.299165], [1.012113, 1.154788, 9.275124], [8.078088, 2.190764, 9.274795], [2.505316, 3.162404, 9.274795], [9.635628, 4.205531, 9.274795], [8.292059, 0.429452, 7.459119], [2.675141, 1.403026, 7.435113], [2.276703, 4.948557, 7.548468], [4.266628, 3.376374, 7.459119], [6.31871, 2.020939, 7.435113], [2.463128, 3.235315, 5.727136], [9.677817, 4.132619, 5.727136], [6.558239, 0.329657, 5.623137], [1.012113, 1.154788, 5.455932], [8.151, 2.232952, 5.727136], [2.204324, -0.125091, 14.953713], [7.350351, 4.876178, 14.953713], [4.805882, -0.109802, 14.729144], [4.790593, 2.491756, 14.953713], [4.883463, 4.957113, 14.957919], [3.561478, 1.134576, 16.680174], [6.050286, -1.35418, 16.680174], [3.522773, 6.192739, 16.679062], [6.070472, 3.683967, 16.752832], [6.090684, 6.233333, 16.680174], [4.794951, 2.411398, 0.003547], [4.795442, 4.964114, 0.005363], [2.284682, -0.120734, 0.003547], [7.345994, 4.956536, 0.003547], [4.805882, -0.109802, 0.0094], [6.070472, 3.683967, 1.718932], [6.077155, 6.240805, 1.800872], [3.568951, 1.148105, 1.800872], [6.042814, -1.36771, 1.800872], [3.512318, 6.196449, 1.803286], [7.307793, 4.856771, 3.498395], [4.805882, -0.109802, 3.74615], [9.820808, 5.001757, 3.545171], [4.859082, 4.991991, 3.545171], [2.184917, -0.082533, 3.498395], [3.090927, -0.422172, 12.803871], [7.647432, 5.762782, 12.803871], [4.493513, 1.605153, 12.803871], [3.992075, 5.262122, 12.817316], [6.070472, 3.683967, 13.034177], [4.805882, -0.109802, 11.001249], [6.868471, -1.624959, 11.085821], [3.781861, 6.991742, 11.09461], [5.819905, 5.415148, 11.085821], [2.743293, 1.405355, 11.085821], [4.062856, 5.177171, 9.274795], [6.070472, 3.683967, 9.275124], [2.997732, -0.384209, 9.299165], [7.609469, 5.669586, 9.299165], [4.531475, 1.698348, 9.299165], [5.822234, 5.346996, 7.435113], [7.874316, 3.99156, 7.459119], [4.805882, -0.109802, 7.467507], [6.936623, -1.62263, 7.435113], [3.848886, 6.938483, 7.459119], [7.774521, 5.72538, 5.623137], [4.366423, 1.642555, 5.623137], [3.989945, 5.134982, 5.727136], [6.070472, 3.683967, 5.455932], [3.053525, -0.549261, 5.623137]]}, "relaxed_by_dft_angstrom": {"symbols": ["Cu", "Cu", "Cu", "Cu", "Cu", "Cu", "Cu", "Cu", "Cu", "Cu", "Cu", "Cu", "Cu", "Cu", "Cu", "Cu", "Cu", "Cu", "Cu", "Cu", "Cu", "Cu", "Cu", "Cu", "Cu", "Cu", "Cu", "Cu", "Cu", "Cu", "Cu", "Cu", "Cu", "Cu", "Cu", "Cu", "Cu", "Cu", "Cu", "Cu", "Cu", "Cu", "Cu", "Cu", "Cu", "Cu", "Cu", "Cu", "Cu", "Cu", "Cu", "Cu", "Cu", "Cu", "Cu", "Cu", "Cu", "Cu", "Cu", "Cu", "Cu", "Cu", "Cu", "Cu", "Cu", "Cu", "Cu", "Cu", "Cu", "Cu", "Cu", "Cu", "Cu", "Cu", "Cu", "Cu", "Cu", "Cu", "Cu", "Cu", "Cu", "Cu", "Cu", "Cu", "Cu", "Cu", "Cu", "Cu", "Cu", "Cu", "Cu", "Cu", "Ta", "Cu", "Cu", "Cu", "Cu", "Cu", "Cu", "Cu"], "cell": [[7.587539, -2.52918, 0.0], [2.52918, 7.587539, 0.0], [0.0, 0.0, 18.470154]], "positions": [[7.260568, 2.411386, 14.957274], [2.284694, 2.344883, 14.957274], [2.276703, 4.948557, 14.727275], [9.85625, 5.023051, 14.957274], [7.407816, -0.096172, 14.956151], [8.62101, 3.664541, 16.678322], [3.519934, 3.703393, 16.678322], [6.050386, 1.137004, 16.680929], [1.012113, 1.154788, 16.754782], [8.619078, 1.176146, 16.678322], [9.849218, 4.936862, 0.002154], [7.327051, -0.095674, 0.002864], [7.346757, 2.404353, 0.002154], [2.291727, 2.431072, 0.002154], [2.276703, 4.948557, 0.008483], [1.012113, 1.154788, 1.713342], [8.628298, 1.171717, 1.801028], [8.616581, 3.655321, 1.801028], [3.524363, 3.712613, 1.801028], [6.062606, 1.12987, 1.796846], [2.320763, 2.366663, 3.545162], [2.276703, 4.948557, 3.777391], [4.833342, 2.512503, 3.493923], [7.428188, -0.137262, 3.493923], [7.282347, 2.375317, 3.545162], [8.148087, 2.103045, 12.81648], [2.593035, 3.232403, 12.81648], [9.54791, 4.135532, 12.81648], [6.520369, 0.201817, 12.807688], [1.012113, 1.154788, 13.030458], [2.276703, 4.948557, 11.006333], [4.320938, 3.44724, 11.097365], [6.318077, 1.948334, 11.08687], [8.362924, 0.375143, 11.097365], [7.820007, 3.920695, 11.097365], [6.619435, 0.16428, 9.302313], [1.012113, 1.154788, 9.278611], [8.077357, 2.189862, 9.276192], [2.506218, 3.161672, 9.276192], [9.634726, 4.206262, 9.276192], [8.288273, 0.431261, 7.460013], [2.67007, 1.409635, 7.4381], [2.276703, 4.948557, 7.549724], [4.264819, 3.372589, 7.460013], [6.325319, 2.02601, 7.4381], [2.466659, 3.236177, 5.725575], [9.674285, 4.131757, 5.725575], [6.568362, 0.321897, 5.620984], [1.012113, 1.154788, 5.458613], [8.151862, 2.229421, 5.725575], [2.203948, -0.123433, 14.956151], [7.348693, 4.875803, 14.956151], [4.805882, -0.109802, 14.738338], [4.792252, 2.492132, 14.956151], [4.880377, 4.956549, 14.957274], [3.559076, 1.134701, 16.680929], [6.052689, -1.354306, 16.680929], [3.521867, 6.191789, 16.678322], [6.070472, 3.683967, 16.754782], [6.090559, 6.23093, 16.680929], [4.791754, 2.411366, 0.002864], [4.794188, 4.963581, 0.002154], [2.284714, -0.123931, 0.002864], [7.349191, 4.956568, 0.002864], [4.805882, -0.109802, 0.006305], [6.070472, 3.683967, 1.713342], [6.078338, 6.238064, 1.796846], [3.56621, 1.146922, 1.796846], [6.045555, -1.366526, 1.796846], [3.512647, 6.196218, 1.801028], [7.307602, 4.855431, 3.493923], [4.805882, -0.109802, 3.751524], [9.820181, 5.001272, 3.545162], [4.858597, 4.992618, 3.545162], [2.183577, -0.082342, 3.493923], [3.091396, -0.421422, 12.807688], [7.646682, 5.76325, 12.807688], [4.494263, 1.604684, 12.807688], [3.992857, 5.264889, 12.81648], [6.070472, 3.683967, 13.030458], [4.805882, -0.109802, 10.997974], [6.864018, -1.621997, 11.08687], [3.77802, 6.992792, 11.097365], [5.822867, 5.419601, 11.08687], [2.747746, 1.402393, 11.08687], [4.063588, 5.178073, 9.276192], [6.070472, 3.683967, 9.278611], [2.99233, -0.383885, 9.302313], [7.609145, 5.664184, 9.302313], [4.5318, 1.70375, 9.302313], [5.815625, 5.341924, 7.4381], [7.876126, 3.995346, 7.460013], [4.805882, -0.109802, 7.468044], [6.941695, -1.629239, 7.4381], [3.852671, 6.936673, 7.460013], [7.766761, 5.715257, 5.620984], [4.374183, 1.652677, 5.620984], [3.989083, 5.138514, 5.725575], [6.070472, 3.683967, 5.458613], [3.043403, -0.541501, 5.620984]]}}], "run_times": ["r²SCAN equation of state in the DFT code (1 atoms): 16 s on 16 vCPUs (Intel Xeon).", "vibrations with the learned potential PET-OMat (108 atoms): 66 s on 16 vCPUs (Intel Xeon).", "search for sites, and vibrations, with the learned potential PET-OMat, 4 runs (88 to 108 atoms): 83 to 377 s each on 16 vCPUs (AMD EPYC, Intel Xeon).", "r²SCAN relaxation, 7 runs (88 to 108 atoms): 35 to 1,559 s each on 16 vCPUs (AMD EPYC).", "search for the boundary's structure with the learned potential PET-OMat, 3 runs (88 to 100 atoms): 44 to 54 s each on 16 vCPUs (Intel Xeon).", "r²SCAN relaxation, 7 runs (88 to 100 atoms): 588 to 2,823 s each on 60 vCPUs (AMD EPYC, Intel Xeon)."]}